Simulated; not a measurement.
{"material": "Si in Mo at 600 K", "family": "solutes at the grain boundaries of liners, plugs and other chip metals", "design": {"metal": "Mo", "solute": "Si", "kelvin": 600}, "subject": "A solute's segregation to high-angle grain boundaries of a metal", "method": "The DFT code: r²SCAN with PAW at 420 eV and Gaussian smearing of 0.2 eV, extrapolated to none, with spin where the host is Co, and a starting spin on solutes that may keep one. One solute lies in a crystal of 96 to 128 atoms, or at one of three high-angle boundaries in a periodic bicrystal of 80 to 112. The learned potential PET-OMat (or PET-MAD, for Ti, and for O and F in Co, Mo and W) picks up to four sites at each, and DFT relaxes them. The boundaries' widths, the harmonic vibrations and the thermal expansion come from such a potential. White and Coghlan's isotherm combines the sites. Each energy is corrected, from DFT's stress, for the strain that the cell would release if the grain could swell or the boundary widen. The boundary's stiffness is the potential's.", "check_against_measurements": {"summary": "No usable free energy of one solute was found measured in any of these metals, so the checks are on others. On fourteen pairs in Cu, Ni, Al, Pt and Nb, the change between two solutes was 0.28 eV off, against 0.46 for predicting no change, and on ten in Fe it was 0.55 against 0.35, mostly since P and S were 1.1 and 0.7 eV too strong, with nearly every large change in the right direction. The measured values were about 0.6 of ours, so the error grows with the strength. Four pairs in hcp metals were checked, which is too few for a verdict. Ca and Y in Mg (−0.37 and −0.25 eV) were near the −0.32 and −0.27 that we derived from single boundaries' profiles (Mouhib 2024, whose own value from the peak is about −0.16, and Robson 2016). Co and Cr in Zr were too strong by 1.2 and 0.5 eV, against tracer diffusion's −0.07 and 0 (Corvalán Moya 2007), and the cause is unchecked. In an as-grown Ru film, which needn't be at equilibrium, one impurity that segregates in our calculation wasn't enriched at the boundaries (Wang and co-workers). Nothing checks the deepest site or the added volume, and the clean boundaries' energies, which the reports print, failed a check against hot metals, by threefold in W and Mo.", "properties": {"free energy of segregation to the boundaries": {"bar": "unchecked", "least_change_taken_as_resolved": "0.7 eV"}}, "failed": {"a clean boundary's energy": "an error in a change of 0.60 in the logarithm, against a bar of 0.30 and 0.50 for predicting no change"}}, "limits": "Three ordered boundaries stand for a polycrystal's. The sites fill independently, so solutes neither attract nor repel one another, beyond their own images 5 to 10 Å away. Whether the solute would dissolve or precipitate isn't tested. A site is set aside if the boundary rebuilds around it and stays so without the solute. In the small cell one grain can slide about 1 Å towards a solute. Such sites are kept, and their number is rough. A solute with no preference comes out near −0.05 eV, since the sites that are counted can make several monolayers. The boundaries in Ti, hcp Co and Au include twins or other boundaries of low energy, since some that are more general rebuild in the potential. r²SCAN in the DFT code gives hcp Co a fault of −75 mJ/m², against a measured 27 (Korner 1983), and magnetises Pd, which is held nonmagnetic here. The causes are unchecked. A solute with spin starts from one state in each cell, and no lower one is sought. In test cells of non-magnetic metals, of which only Cu's had a grain boundary, other starts lowered none by more than 0.13 eV, except Co in Au (0.7 eV). At the twist boundaries of Ti and hcp Co, the k-mesh lacks some of the cell's symmetry along its long axis, which the DFT code may warn of. The effect wasn't measured.", "values": [{"property": "volume that one dissolved atom adds", "value": -3.534, "unit": "Å³"}, {"property": "free energy of segregation to the boundaries", "value": -0.974, "unit": "eV"}, {"property": "segregation energy at the deepest site that was calculated", "value": -1.487, "unit": "eV"}], "free_energy_of_segregation_eV_by_kelvin": {"400": -0.968, "500": -0.972, "600": -0.974, "700": -0.97, "800": -0.96, "900": -0.949}, "report": "Mo is bcc here, with a = 3.151 Å and a bulk modulus of 271 GPa.\nIn the grain, Si (in place of one Mo, 14 neighbours at 2.74–3.11 Å and the next at 4.46) changes the volume by -3.53 Å³, or -23% of one Mo atom's. The learned potential PET-OMat relaxed that cell, and r²SCAN relaxed it further.\nThe energy to move one Si from the grain to each site, without vibrations, so that a negative one attracts it. The learned potential PET-OMat picked and first relaxed these sites, and r²SCAN in the DFT code relaxed them further wherever its forces asked for that. A site's number names a place in that clean boundary, and is the same for every solute in this metal. Its count can take in other sites that are nearly alike.\n  Σ3(111) tilt, clean 2.05 J/m² at 0 K:\n    -0.97 eV, counted as 11.6 sites/nm² (in place of one Mo, 0.2 Å from site 1, with like sites only 2.45 Å apart, 11 neighbours at 2.44–3.03 Å and the next at 4.04)\n    -0.86 eV, counted as 5.8 sites/nm² (interstitial, 11 neighbours at 2.30–2.90 Å and the next at 3.89)\n  Σ5(310) tilt, clean 1.83 J/m² at 0 K:\n    -0.59 eV, counted as 12.7 sites/nm² (in place of one Mo, 0.2 Å from site 2, with like sites only 2.54 Å apart, 10 neighbours at 2.53–2.99 Å and the next at 3.32)\n    -0.22 eV, counted as 6.4 sites/nm² (interstitial, 9 neighbours at 2.36–2.99 Å and the next at 3.75)\n    -0.10 eV, counted as 12.7 sites/nm² (in place of one Mo, 0.1 Å from site 3, 13 neighbours at 2.65–3.15 Å and the next at 4.09)\n  Σ5(210) tilt, clean 2.24 J/m² at 0 K:\n    -1.49 eV, counted as 4.5 sites/nm² (interstitial, 10 neighbours at 2.44–3.00 Å and the next at 3.94)\n    -1.03 eV, counted as 4.5 sites/nm² (in place of one Mo, 0.2 Å from site 1, 12 neighbours at 2.50–3.22 Å and the next at 4.21)\n    -0.61 eV, counted as 4.5 sites/nm² (in place of one Mo, 0.2 Å from site 3, 12 neighbours at 2.52–3.44 Å and the next at 3.91)\nTo the three boundaries together, at 600 K and a quarter of a monolayer, the free energy of segregation is -0.97 eV. It would be -0.96 without the vibrations and thermal expansion, which are the learned potential's, on the structures that it relaxed.", "cells": [{"cell": "clean grain", "k_mesh": [6, 6, 6], "energy_eV": -635852.1504372944, "stress_GPa": [[0.0661, 0.0, -0.0], [0.0, 0.0661, 0.0], [-0.0, 0.0, 0.0661]], "total_site_moment_bohr_magnetons": 0.0, "start_made_by": "the ideal lattice", "start_angstrom": {"symbols": ["Mo", "Mo", "Mo", "Mo", "Mo", "Mo", "Mo", "Mo", "Mo", "Mo", "Mo", "Mo", "Mo", "Mo", "Mo", "Mo", "Mo", "Mo", "Mo", "Mo", "Mo", "Mo", "Mo", "Mo", "Mo", "Mo", "Mo", "Mo", "Mo", "Mo", "Mo", "Mo", "Mo", "Mo", "Mo", "Mo", "Mo", "Mo", "Mo", "Mo", "Mo", "Mo", "Mo", "Mo", "Mo", "Mo", "Mo", "Mo", "Mo", "Mo", "Mo", "Mo", "Mo", "Mo", "Mo", "Mo", "Mo", "Mo", "Mo", "Mo", "Mo", "Mo", "Mo", "Mo", "Mo", "Mo", "Mo", "Mo", "Mo", "Mo", "Mo", "Mo", "Mo", "Mo", "Mo", "Mo", "Mo", "Mo", "Mo", "Mo", "Mo", "Mo", "Mo", "Mo", "Mo", "Mo", "Mo", "Mo", "Mo", "Mo", "Mo", "Mo", "Mo", "Mo", "Mo", "Mo", "Mo", "Mo", "Mo", "Mo", "Mo", "Mo", "Mo", "Mo", "Mo", "Mo", "Mo", "Mo", "Mo", "Mo", "Mo", "Mo", "Mo", "Mo", "Mo", "Mo", "Mo", "Mo", "Mo", "Mo", "Mo", "Mo", "Mo", "Mo", "Mo", "Mo", "Mo", "Mo"], "cell": [[12.6044, 0.0, 0.0], [0.0, 12.6044, 0.0], [0.0, 0.0, 12.6044]], "positions": [[0.0, 0.0, 0.0], [1.57555, 1.57555, 1.57555], [0.0, 0.0, 3.1511], [1.57555, 1.57555, 4.72665], [0.0, 0.0, 6.3022], [1.57555, 1.57555, 7.87775], [0.0, 0.0, 9.4533], [1.57555, 1.57555, 11.02885], [0.0, 3.1511, 0.0], [1.57555, 4.72665, 1.57555], [0.0, 3.1511, 3.1511], [1.57555, 4.72665, 4.72665], [0.0, 3.1511, 6.3022], [1.57555, 4.72665, 7.87775], [0.0, 3.1511, 9.4533], [1.57555, 4.72665, 11.02885], [0.0, 6.3022, 0.0], [1.57555, 7.87775, 1.57555], [0.0, 6.3022, 3.1511], [1.57555, 7.87775, 4.72665], [0.0, 6.3022, 6.3022], [1.57555, 7.87775, 7.87775], [0.0, 6.3022, 9.4533], [1.57555, 7.87775, 11.02885], [0.0, 9.4533, 0.0], [1.57555, 11.02885, 1.57555], [0.0, 9.4533, 3.1511], [1.57555, 11.02885, 4.72665], [0.0, 9.4533, 6.3022], [1.57555, 11.02885, 7.87775], [0.0, 9.4533, 9.4533], [1.57555, 11.02885, 11.02885], [3.1511, 0.0, 0.0], [4.72665, 1.57555, 1.57555], [3.1511, 0.0, 3.1511], [4.72665, 1.57555, 4.72665], [3.1511, 0.0, 6.3022], [4.72665, 1.57555, 7.87775], [3.1511, 0.0, 9.4533], [4.72665, 1.57555, 11.02885], [3.1511, 3.1511, 0.0], [4.72665, 4.72665, 1.57555], [3.1511, 3.1511, 3.1511], [4.72665, 4.72665, 4.72665], [3.1511, 3.1511, 6.3022], [4.72665, 4.72665, 7.87775], [3.1511, 3.1511, 9.4533], [4.72665, 4.72665, 11.02885], [3.1511, 6.3022, 0.0], [4.72665, 7.87775, 1.57555], [3.1511, 6.3022, 3.1511], [4.72665, 7.87775, 4.72665], [3.1511, 6.3022, 6.3022], [4.72665, 7.87775, 7.87775], [3.1511, 6.3022, 9.4533], [4.72665, 7.87775, 11.02885], [3.1511, 9.4533, 0.0], [4.72665, 11.02885, 1.57555], [3.1511, 9.4533, 3.1511], [4.72665, 11.02885, 4.72665], [3.1511, 9.4533, 6.3022], [4.72665, 11.02885, 7.87775], [3.1511, 9.4533, 9.4533], [4.72665, 11.02885, 11.02885], [6.3022, 0.0, 0.0], [7.87775, 1.57555, 1.57555], [6.3022, 0.0, 3.1511], [7.87775, 1.57555, 4.72665], [6.3022, 0.0, 6.3022], [7.87775, 1.57555, 7.87775], [6.3022, 0.0, 9.4533], [7.87775, 1.57555, 11.02885], [6.3022, 3.1511, 0.0], [7.87775, 4.72665, 1.57555], [6.3022, 3.1511, 3.1511], [7.87775, 4.72665, 4.72665], [6.3022, 3.1511, 6.3022], [7.87775, 4.72665, 7.87775], [6.3022, 3.1511, 9.4533], [7.87775, 4.72665, 11.02885], [6.3022, 6.3022, 0.0], [7.87775, 7.87775, 1.57555], [6.3022, 6.3022, 3.1511], [7.87775, 7.87775, 4.72665], [6.3022, 6.3022, 6.3022], [7.87775, 7.87775, 7.87775], [6.3022, 6.3022, 9.4533], [7.87775, 7.87775, 11.02885], [6.3022, 9.4533, 0.0], [7.87775, 11.02885, 1.57555], [6.3022, 9.4533, 3.1511], [7.87775, 11.02885, 4.72665], [6.3022, 9.4533, 6.3022], [7.87775, 11.02885, 7.87775], [6.3022, 9.4533, 9.4533], [7.87775, 11.02885, 11.02885], [9.4533, 0.0, 0.0], [11.02885, 1.57555, 1.57555], [9.4533, 0.0, 3.1511], [11.02885, 1.57555, 4.72665], [9.4533, 0.0, 6.3022], [11.02885, 1.57555, 7.87775], [9.4533, 0.0, 9.4533], [11.02885, 1.57555, 11.02885], [9.4533, 3.1511, 0.0], [11.02885, 4.72665, 1.57555], [9.4533, 3.1511, 3.1511], [11.02885, 4.72665, 4.72665], [9.4533, 3.1511, 6.3022], [11.02885, 4.72665, 7.87775], [9.4533, 3.1511, 9.4533], [11.02885, 4.72665, 11.02885], [9.4533, 6.3022, 0.0], [11.02885, 7.87775, 1.57555], [9.4533, 6.3022, 3.1511], [11.02885, 7.87775, 4.72665], [9.4533, 6.3022, 6.3022], [11.02885, 7.87775, 7.87775], [9.4533, 6.3022, 9.4533], [11.02885, 7.87775, 11.02885], [9.4533, 9.4533, 0.0], [11.02885, 11.02885, 1.57555], [9.4533, 9.4533, 3.1511], [11.02885, 11.02885, 4.72665], [9.4533, 9.4533, 6.3022], [11.02885, 11.02885, 7.87775], [9.4533, 9.4533, 9.4533], [11.02885, 11.02885, 11.02885]]}, "relaxed_by_dft_angstrom": {"symbols": ["Mo", "Mo", "Mo", "Mo", "Mo", "Mo", "Mo", "Mo", "Mo", "Mo", "Mo", "Mo", "Mo", "Mo", "Mo", "Mo", "Mo", "Mo", "Mo", "Mo", "Mo", "Mo", "Mo", "Mo", "Mo", "Mo", "Mo", "Mo", "Mo", "Mo", "Mo", "Mo", "Mo", "Mo", "Mo", "Mo", "Mo", "Mo", "Mo", "Mo", "Mo", "Mo", "Mo", "Mo", "Mo", "Mo", "Mo", "Mo", "Mo", "Mo", "Mo", "Mo", "Mo", "Mo", "Mo", "Mo", "Mo", "Mo", "Mo", "Mo", "Mo", "Mo", "Mo", "Mo", "Mo", "Mo", "Mo", "Mo", "Mo", "Mo", "Mo", "Mo", "Mo", "Mo", "Mo", "Mo", "Mo", "Mo", "Mo", "Mo", "Mo", "Mo", "Mo", "Mo", "Mo", "Mo", "Mo", "Mo", "Mo", "Mo", "Mo", "Mo", "Mo", "Mo", "Mo", "Mo", "Mo", "Mo", "Mo", "Mo", "Mo", "Mo", "Mo", "Mo", "Mo", "Mo", "Mo", "Mo", "Mo", "Mo", "Mo", "Mo", "Mo", "Mo", "Mo", "Mo", "Mo", "Mo", "Mo", "Mo", "Mo", "Mo", "Mo", "Mo", "Mo", "Mo", "Mo", "Mo"], "cell": [[12.6044, 0.0, 0.0], [0.0, 12.6044, 0.0], [0.0, 0.0, 12.6044]], "positions": [[0.0, 0.0, 0.0], [1.57555, 1.57555, 1.57555], [0.0, 0.0, 3.1511], [1.57555, 1.57555, 4.72665], [0.0, 0.0, 6.3022], [1.57555, 1.57555, 7.87775], [0.0, 0.0, 9.4533], [1.57555, 1.57555, 11.02885], [0.0, 3.1511, 0.0], [1.57555, 4.72665, 1.57555], [0.0, 3.1511, 3.1511], [1.57555, 4.72665, 4.72665], [0.0, 3.1511, 6.3022], [1.57555, 4.72665, 7.87775], [0.0, 3.1511, 9.4533], [1.57555, 4.72665, 11.02885], [0.0, 6.3022, 0.0], [1.57555, 7.87775, 1.57555], [0.0, 6.3022, 3.1511], [1.57555, 7.87775, 4.72665], [0.0, 6.3022, 6.3022], [1.57555, 7.87775, 7.87775], [0.0, 6.3022, 9.4533], [1.57555, 7.87775, 11.02885], [0.0, 9.4533, 0.0], [1.57555, 11.02885, 1.57555], [0.0, 9.4533, 3.1511], [1.57555, 11.02885, 4.72665], [0.0, 9.4533, 6.3022], [1.57555, 11.02885, 7.87775], [0.0, 9.4533, 9.4533], [1.57555, 11.02885, 11.02885], [3.1511, 0.0, 0.0], [4.72665, 1.57555, 1.57555], [3.1511, 0.0, 3.1511], [4.72665, 1.57555, 4.72665], [3.1511, 0.0, 6.3022], [4.72665, 1.57555, 7.87775], [3.1511, 0.0, 9.4533], [4.72665, 1.57555, 11.02885], [3.1511, 3.1511, 0.0], [4.72665, 4.72665, 1.57555], [3.1511, 3.1511, 3.1511], [4.72665, 4.72665, 4.72665], [3.1511, 3.1511, 6.3022], [4.72665, 4.72665, 7.87775], [3.1511, 3.1511, 9.4533], [4.72665, 4.72665, 11.02885], [3.1511, 6.3022, 0.0], [4.72665, 7.87775, 1.57555], [3.1511, 6.3022, 3.1511], [4.72665, 7.87775, 4.72665], [3.1511, 6.3022, 6.3022], [4.72665, 7.87775, 7.87775], [3.1511, 6.3022, 9.4533], [4.72665, 7.87775, 11.02885], [3.1511, 9.4533, 0.0], [4.72665, 11.02885, 1.57555], [3.1511, 9.4533, 3.1511], [4.72665, 11.02885, 4.72665], [3.1511, 9.4533, 6.3022], [4.72665, 11.02885, 7.87775], [3.1511, 9.4533, 9.4533], [4.72665, 11.02885, 11.02885], [6.3022, 0.0, 0.0], [7.87775, 1.57555, 1.57555], [6.3022, 0.0, 3.1511], [7.87775, 1.57555, 4.72665], [6.3022, 0.0, 6.3022], [7.87775, 1.57555, 7.87775], [6.3022, 0.0, 9.4533], [7.87775, 1.57555, 11.02885], [6.3022, 3.1511, 0.0], [7.87775, 4.72665, 1.57555], [6.3022, 3.1511, 3.1511], [7.87775, 4.72665, 4.72665], [6.3022, 3.1511, 6.3022], [7.87775, 4.72665, 7.87775], [6.3022, 3.1511, 9.4533], [7.87775, 4.72665, 11.02885], [6.3022, 6.3022, 0.0], [7.87775, 7.87775, 1.57555], [6.3022, 6.3022, 3.1511], [7.87775, 7.87775, 4.72665], [6.3022, 6.3022, 6.3022], [7.87775, 7.87775, 7.87775], [6.3022, 6.3022, 9.4533], [7.87775, 7.87775, 11.02885], [6.3022, 9.4533, 0.0], [7.87775, 11.02885, 1.57555], [6.3022, 9.4533, 3.1511], [7.87775, 11.02885, 4.72665], [6.3022, 9.4533, 6.3022], [7.87775, 11.02885, 7.87775], [6.3022, 9.4533, 9.4533], [7.87775, 11.02885, 11.02885], [9.4533, 0.0, 0.0], [11.02885, 1.57555, 1.57555], [9.4533, 0.0, 3.1511], [11.02885, 1.57555, 4.72665], [9.4533, 0.0, 6.3022], [11.02885, 1.57555, 7.87775], [9.4533, 0.0, 9.4533], [11.02885, 1.57555, 11.02885], [9.4533, 3.1511, 0.0], [11.02885, 4.72665, 1.57555], [9.4533, 3.1511, 3.1511], [11.02885, 4.72665, 4.72665], [9.4533, 3.1511, 6.3022], [11.02885, 4.72665, 7.87775], [9.4533, 3.1511, 9.4533], [11.02885, 4.72665, 11.02885], [9.4533, 6.3022, 0.0], [11.02885, 7.87775, 1.57555], [9.4533, 6.3022, 3.1511], [11.02885, 7.87775, 4.72665], [9.4533, 6.3022, 6.3022], [11.02885, 7.87775, 7.87775], [9.4533, 6.3022, 9.4533], [11.02885, 7.87775, 11.02885], [9.4533, 9.4533, 0.0], [11.02885, 11.02885, 1.57555], [9.4533, 9.4533, 3.1511], [11.02885, 11.02885, 4.72665], [9.4533, 9.4533, 6.3022], [11.02885, 11.02885, 7.87775], [9.4533, 9.4533, 9.4533], [11.02885, 11.02885, 11.02885]]}}, {"cell": "grain with one Si", "site": "in place of one Mo, 14 neighbours at 2.74–3.11 Å and the next at 4.46", "energy_from_the_grain_eV": 0.0, "k_mesh": [6, 6, 6], "energy_eV": -631524.1194296285, "stress_GPa": [[0.544, -0.0, -0.0], [-0.0, 0.544, -0.0], [-0.0, -0.0, 0.544]], "total_site_moment_bohr_magnetons": 0.0, "start_made_by": "relaxation in the learned potential PET-OMat", "start_angstrom": {"symbols": ["Si", "Mo", "Mo", "Mo", "Mo", "Mo", "Mo", "Mo", "Mo", "Mo", "Mo", "Mo", "Mo", "Mo", "Mo", "Mo", "Mo", "Mo", "Mo", "Mo", "Mo", "Mo", "Mo", "Mo", "Mo", "Mo", "Mo", "Mo", "Mo", "Mo", "Mo", "Mo", "Mo", "Mo", "Mo", "Mo", "Mo", "Mo", "Mo", "Mo", "Mo", "Mo", "Mo", "Mo", "Mo", "Mo", "Mo", "Mo", "Mo", "Mo", "Mo", "Mo", "Mo", "Mo", "Mo", "Mo", "Mo", "Mo", "Mo", "Mo", "Mo", "Mo", "Mo", "Mo", "Mo", "Mo", "Mo", "Mo", "Mo", "Mo", "Mo", "Mo", "Mo", "Mo", "Mo", "Mo", "Mo", "Mo", "Mo", "Mo", "Mo", "Mo", "Mo", "Mo", "Mo", "Mo", "Mo", "Mo", "Mo", "Mo", "Mo", "Mo", "Mo", "Mo", "Mo", "Mo", "Mo", "Mo", "Mo", "Mo", "Mo", "Mo", "Mo", "Mo", "Mo", "Mo", "Mo", "Mo", "Mo", "Mo", "Mo", "Mo", "Mo", "Mo", "Mo", "Mo", "Mo", "Mo", "Mo", "Mo", "Mo", "Mo", "Mo", "Mo", "Mo", "Mo", "Mo", "Mo"], "cell": [[12.6044, 0.0, 0.0], [0.0, 12.6044, 0.0], [0.0, 0.0, 12.6044]], "positions": [[0.000457, 0.001355, 0.004553], [1.575957, 1.576855, 1.580052], [0.000457, 0.001355, 3.122839], [1.575668, 1.576566, 4.7316], [0.000457, 0.001355, 6.306753], [1.575668, 1.576566, 7.881906], [0.000457, 0.001355, 9.490666], [1.575957, 1.576855, 11.033453], [0.000457, 3.119642, 0.004553], [1.575668, 4.728403, 1.579763], [0.000457, 3.149132, 3.15233], [1.575366, 4.726999, 4.730196], [0.000457, 3.150731, 6.306753], [1.575366, 4.726999, 7.883309], [0.000457, 3.149132, 9.461176], [1.575668, 4.728403, 11.033742], [0.000457, 6.303555, 0.004553], [1.575668, 7.878708, 1.579763], [0.000457, 6.303555, 3.153928], [1.575366, 7.880112, 4.730196], [0.000457, 6.303555, 6.306753], [1.575366, 7.880112, 7.883309], [0.000457, 6.303555, 9.459577], [1.575668, 7.878708, 11.033742], [0.000457, 9.487469, 0.004553], [1.575957, 11.030256, 1.580052], [0.000457, 9.457979, 3.15233], [1.575668, 11.030545, 4.7316], [0.000457, 9.45638, 6.306753], [1.575668, 11.030545, 7.881906], [0.000457, 9.457979, 9.461176], [1.575957, 11.030256, 11.033453], [3.118744, 0.001355, 0.004553], [4.727504, 1.576566, 1.579763], [3.148234, 0.001355, 3.15233], [4.726101, 1.576264, 4.730196], [3.149833, 0.001355, 6.306753], [4.726101, 1.576264, 7.883309], [3.148234, 0.001355, 9.461176], [4.727504, 1.576566, 11.033742], [3.148234, 3.149132, 0.004553], [4.726101, 4.726999, 1.579462], [3.147252, 3.14815, 3.151348], [4.728347, 4.729245, 4.732442], [3.14941, 3.150308, 6.306753], [4.728347, 4.729245, 7.881063], [3.147252, 3.14815, 9.462158], [4.726101, 4.726999, 11.034044], [3.149833, 6.303555, 0.004553], [4.726101, 7.880112, 1.579462], [3.14941, 6.303555, 3.153505], [4.728347, 7.877866, 4.732442], [3.152671, 6.303555, 6.306753], [4.728347, 7.877866, 7.881063], [3.14941, 6.303555, 9.46], [4.726101, 7.880112, 11.034044], [3.148234, 9.457979, 0.004553], [4.727504, 11.030545, 1.579763], [3.147252, 9.458961, 3.151348], [4.726101, 11.030846, 4.730196], [3.14941, 9.456803, 6.306753], [4.726101, 11.030846, 7.883309], [3.147252, 9.458961, 9.462158], [4.727504, 11.030545, 11.033742], [6.302657, 0.001355, 0.004553], [7.87781, 1.576566, 1.579763], [6.302657, 0.001355, 3.153928], [7.879214, 1.576264, 4.730196], [6.302657, 0.001355, 6.306753], [7.879214, 1.576264, 7.883309], [6.302657, 0.001355, 9.459577], [7.87781, 1.576566, 11.033742], [6.302657, 3.150731, 0.004553], [7.879214, 4.726999, 1.579462], [6.302657, 3.150308, 3.153505], [7.876968, 4.729245, 4.732442], [6.302657, 3.153569, 6.306753], [7.876968, 4.729245, 7.881063], [6.302657, 3.150308, 9.46], [7.879214, 4.726999, 11.034044], [6.302657, 6.303555, 0.004553], [7.879214, 7.880112, 1.579462], [6.302657, 6.303555, 3.156766], [7.876968, 7.877866, 4.732442], [6.302657, 6.303555, 6.306753], [7.876968, 7.877866, 7.881063], [6.302657, 6.303555, 9.456739], [7.879214, 7.880112, 11.034044], [6.302657, 9.45638, 0.004553], [7.87781, 11.030545, 1.579763], [6.302657, 9.456803, 3.153505], [7.879214, 11.030846, 4.730196], [6.302657, 9.453542, 6.306753], [7.879214, 11.030846, 7.883309], [6.302657, 9.456803, 9.46], [7.87781, 11.030545, 11.033742], [9.486571, 0.001355, 0.004553], [11.029358, 1.576855, 1.580052], [9.45708, 0.001355, 3.15233], [11.029647, 1.576566, 4.7316], [9.455482, 0.001355, 6.306753], [11.029647, 1.576566, 7.881906], [9.45708, 0.001355, 9.461176], [11.029358, 1.576855, 11.033453], [9.45708, 3.149132, 0.004553], [11.029647, 4.728403, 1.579763], [9.458062, 3.14815, 3.151348], [11.029948, 4.726999, 4.730196], [9.455905, 3.150308, 6.306753], [11.029948, 4.726999, 7.883309], [9.458062, 3.14815, 9.462158], [11.029647, 4.728403, 11.033742], [9.455482, 6.303555, 0.004553], [11.029647, 7.878708, 1.579763], [9.455905, 6.303555, 3.153505], [11.029948, 7.880112, 4.730196], [9.452644, 6.303555, 6.306753], [11.029948, 7.880112, 7.883309], [9.455905, 6.303555, 9.46], [11.029647, 7.878708, 11.033742], [9.45708, 9.457979, 0.004553], [11.029358, 11.030256, 1.580052], [9.458062, 9.458961, 3.151348], [11.029647, 11.030545, 4.7316], [9.455905, 9.456803, 6.306753], [11.029647, 11.030545, 7.881906], [9.458062, 9.458961, 9.462158], [11.029358, 11.030256, 11.033453]]}, "relaxed_by_dft_angstrom": {"symbols": ["Si", "Mo", "Mo", "Mo", "Mo", "Mo", "Mo", "Mo", "Mo", "Mo", "Mo", "Mo", "Mo", "Mo", "Mo", "Mo", "Mo", "Mo", "Mo", "Mo", "Mo", "Mo", "Mo", "Mo", "Mo", "Mo", "Mo", "Mo", "Mo", "Mo", "Mo", "Mo", "Mo", "Mo", "Mo", "Mo", "Mo", "Mo", "Mo", "Mo", "Mo", "Mo", "Mo", "Mo", "Mo", "Mo", "Mo", "Mo", "Mo", "Mo", "Mo", "Mo", "Mo", "Mo", "Mo", "Mo", "Mo", "Mo", "Mo", "Mo", "Mo", "Mo", "Mo", "Mo", "Mo", "Mo", "Mo", "Mo", "Mo", "Mo", "Mo", "Mo", "Mo", "Mo", "Mo", "Mo", "Mo", "Mo", "Mo", "Mo", "Mo", "Mo", "Mo", "Mo", "Mo", "Mo", "Mo", "Mo", "Mo", "Mo", "Mo", "Mo", "Mo", "Mo", "Mo", "Mo", "Mo", "Mo", "Mo", "Mo", "Mo", "Mo", "Mo", "Mo", "Mo", "Mo", "Mo", "Mo", "Mo", "Mo", "Mo", "Mo", "Mo", "Mo", "Mo", "Mo", "Mo", "Mo", "Mo", "Mo", "Mo", "Mo", "Mo", "Mo", "Mo", "Mo", "Mo", "Mo"], "cell": [[12.6044, 0.0, 0.0], [0.0, 12.6044, 0.0], [0.0, 0.0, 12.6044]], "positions": [[0.000457, 0.001355, 0.004553], [1.581205, 1.582103, 1.5853], [0.000457, 0.001355, 3.116962], [1.574011, 1.574909, 4.731281], [0.000457, 0.001355, 6.306753], [1.574011, 1.574909, 7.882224], [0.000457, 0.001355, 9.496543], [1.581205, 1.582103, 11.028205], [0.000457, 3.113765, 0.004553], [1.574011, 4.728084, 1.578106], [0.000457, 3.154354, 3.157552], [1.576207, 4.725225, 4.728422], [0.000457, 3.150349, 6.306753], [1.576207, 4.725225, 7.885084], [0.000457, 3.154354, 9.455954], [1.574011, 4.728084, 11.035399], [0.000457, 6.303555, 0.004553], [1.574011, 7.879027, 1.578106], [0.000457, 6.303555, 3.153547], [1.576207, 7.881886, 4.728422], [0.000457, 6.303555, 6.306753], [1.576207, 7.881886, 7.885084], [0.000457, 6.303555, 9.459959], [1.574011, 7.879027, 11.035399], [0.000457, 9.493346, 0.004553], [1.581205, 11.025008, 1.5853], [0.000457, 9.452756, 3.157552], [1.574011, 11.032202, 4.731281], [0.000457, 9.456761, 6.306753], [1.574011, 11.032202, 7.882224], [0.000457, 9.452756, 9.455954], [1.581205, 11.025008, 11.028205], [3.112867, 0.001355, 0.004553], [4.727186, 1.574909, 1.578106], [3.153456, 0.001355, 3.157552], [4.724326, 1.577105, 4.728422], [3.149451, 0.001355, 6.306753], [4.724326, 1.577105, 7.885084], [3.153456, 0.001355, 9.455954], [4.727186, 1.574909, 11.035399], [3.153456, 3.154354, 0.004553], [4.724326, 4.725225, 1.580302], [3.148422, 3.149321, 3.152518], [4.727918, 4.728816, 4.732014], [3.148755, 3.149653, 6.306753], [4.727918, 4.728816, 7.881492], [3.148422, 3.149321, 9.460988], [4.724326, 4.725225, 11.033203], [3.149451, 6.303555, 0.004553], [4.724326, 7.881886, 1.580302], [3.148755, 6.303555, 3.15285], [4.727918, 7.878294, 4.732014], [3.155986, 6.303555, 6.306753], [4.727918, 7.878294, 7.881492], [3.148755, 6.303555, 9.460655], [4.724326, 7.881886, 11.033203], [3.153456, 9.452756, 0.004553], [4.727186, 11.032202, 1.578106], [3.148422, 9.45779, 3.152518], [4.724326, 11.030006, 4.728422], [3.148755, 9.457458, 6.306753], [4.724326, 11.030006, 7.885084], [3.148422, 9.45779, 9.460988], [4.727186, 11.032202, 11.035399], [6.302657, 0.001355, 0.004553], [7.878129, 1.574909, 1.578106], [6.302657, 0.001355, 3.153547], [7.880988, 1.577105, 4.728422], [6.302657, 0.001355, 6.306753], [7.880988, 1.577105, 7.885084], [6.302657, 0.001355, 9.459959], [7.878129, 1.574909, 11.035399], [6.302657, 3.150349, 0.004553], [7.880988, 4.725225, 1.580302], [6.302657, 3.149653, 3.15285], [7.877396, 4.728816, 4.732014], [6.302657, 3.156884, 6.306753], [7.877396, 4.728816, 7.881492], [6.302657, 3.149653, 9.460655], [7.880988, 4.725225, 11.033203], [6.302657, 6.303555, 0.004553], [7.880988, 7.881886, 1.580302], [6.302657, 6.303555, 3.160081], [7.877396, 7.878294, 4.732014], [6.302657, 6.303555, 6.306753], [7.877396, 7.878294, 7.881492], [6.302657, 6.303555, 9.453424], [7.880988, 7.881886, 11.033203], [6.302657, 9.456761, 0.004553], [7.878129, 11.032202, 1.578106], [6.302657, 9.457458, 3.15285], [7.880988, 11.030006, 4.728422], [6.302657, 9.450227, 6.306753], [7.880988, 11.030006, 7.885084], [6.302657, 9.457458, 9.460655], [7.878129, 11.032202, 11.035399], [9.492448, 0.001355, 0.004553], [11.02411, 1.582103, 1.5853], [9.451858, 0.001355, 3.157552], [11.031304, 1.574909, 4.731281], [9.455863, 0.001355, 6.306753], [11.031304, 1.574909, 7.882224], [9.451858, 0.001355, 9.455954], [11.02411, 1.582103, 11.028205], [9.451858, 3.154354, 0.004553], [11.031304, 4.728084, 1.578106], [9.456892, 3.149321, 3.152518], [11.029108, 4.725225, 4.728422], [9.45656, 3.149653, 6.306753], [11.029108, 4.725225, 7.885084], [9.456892, 3.149321, 9.460988], [11.031304, 4.728084, 11.035399], [9.455863, 6.303555, 0.004553], [11.031304, 7.879027, 1.578106], [9.45656, 6.303555, 3.15285], [11.029108, 7.881886, 4.728422], [9.449329, 6.303555, 6.306753], [11.029108, 7.881886, 7.885084], [9.45656, 6.303555, 9.460655], [11.031304, 7.879027, 11.035399], [9.451858, 9.452756, 0.004553], [11.02411, 11.025008, 1.5853], [9.456892, 9.45779, 3.152518], [11.031304, 11.032202, 4.731281], [9.45656, 9.457458, 6.306753], [11.031304, 11.032202, 7.882224], [9.456892, 9.45779, 9.460988], [11.02411, 11.025008, 11.028205]]}}, {"cell": "clean Σ3(111) tilt boundary", "k_mesh": [5, 5, 2], "energy_eV": -476871.49597638065, "stress_GPa": [[2.1327, -0.0106, -0.0031], [-0.0106, 2.119, -0.0477], [-0.0031, -0.0477, 0.9486]], "total_site_moment_bohr_magnetons": 0.0, "start_made_by": "relaxation in the learned potential PET-OMat", "start_angstrom": {"symbols": ["Mo", "Mo", "Mo", "Mo", "Mo", "Mo", "Mo", "Mo", "Mo", "Mo", "Mo", "Mo", "Mo", "Mo", "Mo", "Mo", "Mo", "Mo", "Mo", "Mo", "Mo", "Mo", "Mo", "Mo", "Mo", "Mo", "Mo", "Mo", "Mo", "Mo", "Mo", "Mo", "Mo", "Mo", "Mo", "Mo", "Mo", "Mo", "Mo", "Mo", "Mo", "Mo", "Mo", "Mo", "Mo", "Mo", "Mo", "Mo", "Mo", "Mo", "Mo", "Mo", "Mo", "Mo", "Mo", "Mo", "Mo", "Mo", "Mo", "Mo", "Mo", "Mo", "Mo", "Mo", "Mo", "Mo", "Mo", "Mo", "Mo", "Mo", "Mo", "Mo", "Mo", "Mo", "Mo", "Mo", "Mo", "Mo", "Mo", "Mo", "Mo", "Mo", "Mo", "Mo", "Mo", "Mo", "Mo", "Mo", "Mo", "Mo", "Mo", "Mo", "Mo", "Mo", "Mo", "Mo"], "cell": [[8.912657, 0.0, 0.0], [4.456328, 7.718587, 0.0], [-1.931076, 0.771859, 22.430559]], "positions": [[-0.902626, 1.562331, 17.290466], [1.399694, 2.72393, 18.512611], [3.628939, 4.012371, 19.229863], [-0.82497, 1.433999, 20.139424], [1.400977, 2.724007, 21.103054], [3.631038, 4.007791, 21.969558], [1.105023, 0.664023, 0.485486], [3.335085, 1.947806, 1.35199], [5.561031, 3.237814, 2.315621], [1.107122, 0.659443, 3.225182], [3.336367, 1.947883, 3.942433], [5.638687, 3.109482, 5.164578], [1.254547, 2.976905, 16.066221], [5.712955, 8.122096, 15.34456], [3.481143, 1.694458, 14.435229], [1.254851, 2.977047, 13.47698], [5.709964, 8.125701, 12.613772], [3.482292, 1.692371, 11.679407], [1.25377, 2.979443, 10.775637], [1.254262, 0.405406, 9.841272], [3.48121, 1.694767, 8.978065], [1.254918, 2.977355, 8.019815], [1.25127, 0.409011, 7.110484], [3.481514, 1.694908, 6.388823], [1.325538, 5.421625, 17.290466], [3.627858, 6.583223, 18.512611], [5.857103, 7.871664, 19.229863], [1.403195, 5.293293, 20.139424], [3.629141, 6.5833, 21.103054], [5.859202, 7.867084, 21.969558], [3.333187, 4.523316, 0.485486], [5.563249, 5.8071, 1.35199], [7.789195, 7.097108, 2.315621], [3.335286, 4.518736, 3.225182], [5.564531, 5.807177, 3.942433], [7.866851, 6.968776, 5.164578], [3.482712, 6.836199, 16.066221], [3.484791, 4.262803, 15.34456], [5.709307, 5.553752, 14.435229], [3.483015, 6.83634, 13.47698], [3.4818, 4.266408, 12.613772], [5.710456, 5.551664, 11.679407], [3.481934, 6.838736, 10.775637], [3.482426, 4.264699, 9.841272], [5.709375, 5.55406, 8.978065], [3.483082, 6.836649, 8.019815], [3.479435, 4.268304, 7.110484], [5.709678, 5.554202, 6.388823], [3.553702, 1.562331, 17.290466], [5.856023, 2.72393, 18.512611], [8.085267, 4.012371, 19.229863], [3.631359, 1.433999, 20.139424], [5.857305, 2.724007, 21.103054], [8.087367, 4.007791, 21.969558], [5.561351, 0.664023, 0.485486], [7.791413, 1.947806, 1.35199], [10.017359, 3.237814, 2.315621], [5.56345, 0.659443, 3.225182], [7.792695, 1.947883, 3.942433], [10.095016, 3.109482, 5.164578], [5.710876, 2.976905, 16.066221], [10.169283, 8.122096, 15.34456], [7.937472, 1.694458, 14.435229], [5.711179, 2.977047, 13.47698], [10.166292, 8.125701, 12.613772], [7.93862, 1.692371, 11.679407], [5.710098, 2.979443, 10.775637], [5.71059, 0.405406, 9.841272], [7.937539, 1.694767, 8.978065], [5.711246, 2.977355, 8.019815], [5.707599, 0.409011, 7.110484], [7.937842, 1.694908, 6.388823], [5.781867, 5.421625, 17.290466], [8.084187, 6.583223, 18.512611], [10.313432, 7.871664, 19.229863], [5.859523, 5.293293, 20.139424], [8.085469, 6.5833, 21.103054], [10.315531, 7.867084, 21.969558], [7.789516, 4.523316, 0.485486], [10.019577, 5.8071, 1.35199], [12.245523, 7.097108, 2.315621], [7.791615, 4.518736, 3.225182], [10.020859, 5.807177, 3.942433], [12.32318, 6.968776, 5.164578], [7.93904, 6.836199, 16.066221], [7.941119, 4.262803, 15.34456], [10.165636, 5.553752, 14.435229], [7.939343, 6.83634, 13.47698], [7.938128, 4.266408, 12.613772], [10.166784, 5.551664, 11.679407], [7.938262, 6.838736, 10.775637], [7.938754, 4.264699, 9.841272], [10.165703, 5.55406, 8.978065], [7.93941, 6.836649, 8.019815], [7.935763, 4.268304, 7.110484], [10.166006, 5.554202, 6.388823]]}, "relaxed_by_dft_angstrom": {"symbols": ["Mo", "Mo", "Mo", "Mo", "Mo", "Mo", "Mo", "Mo", "Mo", "Mo", "Mo", "Mo", "Mo", "Mo", "Mo", "Mo", "Mo", "Mo", "Mo", "Mo", "Mo", "Mo", "Mo", "Mo", "Mo", "Mo", "Mo", "Mo", "Mo", "Mo", "Mo", "Mo", "Mo", "Mo", "Mo", "Mo", "Mo", "Mo", "Mo", "Mo", "Mo", "Mo", "Mo", "Mo", "Mo", "Mo", "Mo", "Mo", "Mo", "Mo", "Mo", "Mo", "Mo", "Mo", "Mo", "Mo", "Mo", "Mo", "Mo", "Mo", "Mo", "Mo", "Mo", "Mo", "Mo", "Mo", "Mo", "Mo", "Mo", "Mo", "Mo", "Mo", "Mo", "Mo", "Mo", "Mo", "Mo", "Mo", "Mo", "Mo", "Mo", "Mo", "Mo", "Mo", "Mo", "Mo", "Mo", "Mo", "Mo", "Mo", "Mo", "Mo", "Mo", "Mo", "Mo", "Mo"], "cell": [[8.912657, 0.0, 0.0], [4.456328, 7.718587, 0.0], [-1.931076, 0.771859, 22.430559]], "positions": [[-0.900266, 1.562659, 17.299248], [1.403379, 2.722577, 18.505559], [3.626514, 4.017454, 19.21225], [-0.82319, 1.432791, 20.157596], [1.39836, 2.728034, 21.085466], [3.630454, 4.008203, 21.99138], [1.105607, 0.66361, 0.463664], [3.337702, 1.943779, 1.369579], [5.559251, 3.239023, 2.297448], [1.109548, 0.654359, 3.242795], [3.332682, 1.949237, 3.949485], [5.636327, 3.109155, 5.155797], [1.253321, 2.978602, 16.075356], [5.714002, 8.118224, 15.353528], [3.479322, 1.69687, 14.428457], [1.25583, 2.973703, 13.498294], [5.709014, 8.126909, 12.601157], [3.481327, 1.693572, 11.690782], [1.254734, 2.978241, 10.764262], [1.255211, 0.404198, 9.853887], [3.480231, 1.69811, 8.95675], [1.256739, 2.974943, 8.026587], [1.250223, 0.412883, 7.101516], [3.48274, 1.693211, 6.379689], [1.327898, 5.421952, 17.299248], [3.631543, 6.58187, 18.505559], [5.854678, 7.876748, 19.21225], [1.404974, 5.292084, 20.157596], [3.626524, 6.587328, 21.085466], [5.858618, 7.867497, 21.99138], [3.333771, 4.522904, 0.463664], [5.565866, 5.803073, 1.369579], [7.787415, 7.098316, 2.297448], [3.337712, 4.513653, 3.242795], [5.560846, 5.80853, 3.949485], [7.864491, 6.968448, 5.155797], [3.481485, 6.837896, 16.075356], [3.485838, 4.258931, 15.353528], [5.707486, 5.556164, 14.428457], [3.483994, 6.832996, 13.498294], [3.48085, 4.267615, 12.601157], [5.709491, 5.552866, 11.690782], [3.482898, 6.837535, 10.764262], [3.483375, 4.263492, 9.853887], [5.708395, 5.557404, 8.95675], [3.484903, 6.834237, 8.026587], [3.478387, 4.272176, 7.101516], [5.710904, 5.552505, 6.379689], [3.556062, 1.562659, 17.299248], [5.859707, 2.722577, 18.505559], [8.082842, 4.017454, 19.21225], [3.633139, 1.432791, 20.157596], [5.854688, 2.728034, 21.085466], [8.086783, 4.008203, 21.99138], [5.561936, 0.66361, 0.463664], [7.79403, 1.943779, 1.369579], [10.01558, 3.239023, 2.297448], [5.565876, 0.654359, 3.242795], [7.789011, 1.949237, 3.949485], [10.092656, 3.109155, 5.155797], [5.70965, 2.978602, 16.075356], [10.17033, 8.118224, 15.353528], [7.935651, 1.69687, 14.428457], [5.712159, 2.973703, 13.498294], [10.165342, 8.126909, 12.601157], [7.937656, 1.693572, 11.690782], [5.711063, 2.978241, 10.764262], [5.71154, 0.404198, 9.853887], [7.936559, 1.69811, 8.95675], [5.713068, 2.974943, 8.026587], [5.706552, 0.412883, 7.101516], [7.939069, 1.693211, 6.379689], [5.784226, 5.421952, 17.299248], [8.087871, 6.58187, 18.505559], [10.311006, 7.876748, 19.21225], [5.861303, 5.292084, 20.157596], [8.082852, 6.587328, 21.085466], [10.314947, 7.867497, 21.99138], [7.7901, 4.522904, 0.463664], [10.022194, 5.803073, 1.369579], [12.243744, 7.098316, 2.297448], [7.79404, 4.513653, 3.242795], [10.017175, 5.80853, 3.949485], [12.32082, 6.968448, 5.155797], [7.937814, 6.837896, 16.075356], [7.942166, 4.258931, 15.353528], [10.163815, 5.556164, 14.428457], [7.940323, 6.832996, 13.498294], [7.937178, 4.267615, 12.601157], [10.16582, 5.552866, 11.690782], [7.939227, 6.837535, 10.764262], [7.939704, 4.263492, 9.853887], [10.164723, 5.557404, 8.95675], [7.941232, 6.834237, 8.026587], [7.934716, 4.272176, 7.101516], [10.167233, 5.552505, 6.379689]]}}, {"cell": "Σ3(111) tilt boundary with one Si", "site": "in place of one Mo, 0.2 Å from site 1, with like sites only 2.45 Å apart, 11 neighbours at 2.44–3.03 Å and the next at 4.04", "energy_from_the_grain_eV": -0.975, "k_mesh": [5, 5, 2], "energy_eV": -472544.43752410193, "stress_GPa": [[2.7787, -0.0267, 0.0474], [-0.0267, 2.6237, -0.0294], [0.0474, -0.0294, 1.6817]], "total_site_moment_bohr_magnetons": 0.0, "start_made_by": "relaxation in the learned potential PET-OMat", "start_angstrom": {"symbols": ["Mo", "Mo", "Mo", "Mo", "Mo", "Mo", "Mo", "Mo", "Mo", "Mo", "Mo", "Mo", "Mo", "Mo", "Mo", "Mo", "Mo", "Mo", "Mo", "Mo", "Mo", "Mo", "Mo", "Mo", "Mo", "Mo", "Mo", "Mo", "Mo", "Mo", "Mo", "Mo", "Mo", "Mo", "Mo", "Mo", "Mo", "Mo", "Mo", "Mo", "Mo", "Mo", "Mo", "Mo", "Mo", "Mo", "Mo", "Mo", "Mo", "Mo", "Mo", "Mo", "Mo", "Mo", "Mo", "Mo", "Mo", "Mo", "Mo", "Mo", "Mo", "Mo", "Mo", "Mo", "Mo", "Mo", "Mo", "Mo", "Mo", "Mo", "Mo", "Mo", "Mo", "Mo", "Mo", "Mo", "Mo", "Mo", "Mo", "Mo", "Mo", "Mo", "Si", "Mo", "Mo", "Mo", "Mo", "Mo", "Mo", "Mo", "Mo", "Mo", "Mo", "Mo", "Mo", "Mo"], "cell": [[8.912657, 0.0, 0.0], [4.456328, 7.718587, 0.0], [-1.931076, 0.771859, 22.430559]], "positions": [[-0.89837, 1.565252, 17.310696], [1.412822, 2.72673, 18.518758], [3.638039, 4.021426, 19.22896], [-0.810921, 1.43566, 20.17722], [1.406185, 2.728422, 21.108045], [3.643965, 4.010245, 22.011272], [1.120022, 0.66253, 0.523954], [3.348978, 1.944851, 1.387], [5.57466, 3.24356, 2.318168], [1.125884, 0.652156, 3.273915], [3.358424, 1.955946, 3.955592], [5.635917, 3.111639, 5.176354], [1.246427, 2.982619, 16.083665], [5.706002, 8.123145, 15.354164], [3.471073, 1.70177, 14.428887], [1.247425, 2.979997, 13.497292], [5.699658, 8.132392, 12.597321], [3.471427, 1.699666, 11.686028], [1.245134, 2.98923, 10.754126], [1.243689, 0.412241, 9.844141], [3.468089, 1.708815, 8.950446], [1.246014, 2.998205, 8.006657], [1.238561, 0.422128, 7.094183], [3.470159, 1.683412, 6.378585], [1.329931, 5.424919, 17.307841], [3.64241, 6.587955, 18.519092], [5.867878, 7.879693, 19.233789], [1.418099, 5.294466, 20.174169], [3.638677, 6.59471, 21.108173], [5.872221, 7.869042, 22.009592], [3.352643, 4.521394, 0.48818], [5.579607, 5.805572, 1.388936], [7.837182, 7.08038, 2.350723], [3.353242, 4.513708, 3.284078], [5.574401, 5.804789, 3.957226], [7.905044, 6.949454, 5.169243], [3.474156, 6.84141, 16.083475], [3.478985, 4.263166, 15.356434], [5.699192, 5.560332, 14.428913], [3.474658, 6.83728, 13.497713], [3.471326, 4.273391, 12.596759], [5.699552, 5.558749, 11.685443], [3.46976, 6.841287, 10.75373], [3.469438, 4.271847, 9.842086], [5.696362, 5.56223, 8.948951], [3.462224, 6.83183, 8.010717], [3.44449, 4.291117, 7.06788], [5.706004, 5.568438, 6.381224], [3.557441, 1.566071, 17.307693], [5.872027, 2.726753, 18.519193], [8.094326, 4.022928, 19.232467], [3.64527, 1.436967, 20.173504], [5.871374, 2.728288, 21.108293], [8.099923, 4.008815, 22.01011], [5.575376, 0.671414, 0.487655], [7.810626, 1.945339, 1.387159], [10.028512, 3.27195, 2.350066], [5.577648, 0.655375, 3.271559], [7.788549, 1.957495, 3.954456], [10.094441, 3.095289, 5.16357], [5.701865, 2.982747, 16.084466], [10.16403, 8.123035, 15.355788], [7.927437, 1.701592, 14.43004], [5.703503, 2.979076, 13.498575], [10.156644, 8.131594, 12.598002], [7.928261, 1.699303, 11.687041], [5.700544, 2.985136, 10.759427], [5.70174, 0.408238, 9.847689], [7.927383, 1.70713, 8.952045], [5.70045, 2.985033, 8.019291], [5.697591, 0.414113, 7.109783], [7.929694, 1.690569, 6.376687], [5.785468, 5.425379, 17.307684], [8.098872, 6.586436, 18.509839], [10.321005, 7.879903, 19.233244], [5.87277, 5.29444, 20.174542], [8.095316, 6.589305, 21.100133], [10.32807, 7.869582, 22.009971], [7.798862, 4.521726, 0.488847], [10.036396, 5.801901, 1.362694], [12.223798, 7.082667, 2.35165], [7.811733, 4.52024, 3.28733], [10.042115, 5.816114, 3.835557], [12.30138, 6.959273, 5.161491], [7.930381, 6.842248, 16.07862], [7.935216, 4.262516, 15.356525], [10.155709, 5.560299, 14.428925], [7.932468, 6.837473, 13.495527], [7.928747, 4.273062, 12.59721], [10.156477, 5.558537, 11.681747], [7.931705, 6.842121, 10.754322], [7.93234, 4.270828, 9.845125], [10.153393, 5.5633, 8.922693], [7.939391, 6.833637, 8.018116], [7.94036, 4.285346, 7.083663], [10.143838, 5.577401, 6.231094]]}, "relaxed_by_dft_angstrom": {"symbols": ["Mo", "Mo", "Mo", "Mo", "Mo", "Mo", "Mo", "Mo", "Mo", "Mo", "Mo", "Mo", "Mo", "Mo", "Mo", "Mo", "Mo", "Mo", "Mo", "Mo", "Mo", "Mo", "Mo", "Mo", "Mo", "Mo", "Mo", "Mo", "Mo", "Mo", "Mo", "Mo", "Mo", "Mo", "Mo", "Mo", "Mo", "Mo", "Mo", "Mo", "Mo", "Mo", "Mo", "Mo", "Mo", "Mo", "Mo", "Mo", "Mo", "Mo", "Mo", "Mo", "Mo", "Mo", "Mo", "Mo", "Mo", "Mo", "Mo", "Mo", "Mo", "Mo", "Mo", "Mo", "Mo", "Mo", "Mo", "Mo", "Mo", "Mo", "Mo", "Mo", "Mo", "Mo", "Mo", "Mo", "Mo", "Mo", "Mo", "Mo", "Mo", "Mo", "Si", "Mo", "Mo", "Mo", "Mo", "Mo", "Mo", "Mo", "Mo", "Mo", "Mo", "Mo", "Mo", "Mo"], "cell": [[8.912657, 0.0, 0.0], [4.456328, 7.718587, 0.0], [-1.931076, 0.771859, 22.430559]], "positions": [[-0.89947, 1.567123, 17.305505], [1.40985, 2.727887, 18.519106], [3.636009, 4.024523, 19.240252], [-0.813694, 1.441685, 20.179879], [1.403253, 2.73699, 21.111538], [3.640505, 4.018904, 22.018463], [1.117679, 0.668718, 0.527822], [3.332436, 1.949584, 1.390872], [5.571942, 3.252528, 2.29845], [1.119874, 0.661896, 3.318196], [3.365996, 1.978769, 3.968737], [5.63358, 3.117804, 5.145235], [1.249069, 2.978577, 16.084139], [5.708399, 8.11866, 15.354807], [3.471421, 1.69682, 14.429234], [1.250517, 2.974017, 13.498566], [5.70093, 8.127293, 12.59565], [3.474977, 1.692509, 11.684802], [1.246369, 2.985312, 10.756516], [1.24587, 0.405604, 9.845932], [3.467219, 1.699514, 8.956246], [1.250639, 2.989341, 8.003309], [1.240899, 0.410404, 7.094592], [3.471545, 1.662837, 6.386714], [1.329107, 5.425194, 17.302356], [3.641918, 6.594443, 18.518842], [5.864236, 7.884461, 19.249327], [1.415771, 5.300548, 20.167837], [3.634659, 6.598907, 21.111002], [5.866121, 7.878062, 22.002752], [3.348869, 4.531124, 0.481726], [5.574649, 5.826024, 1.393414], [7.829935, 7.09323, 2.3673], [3.346755, 4.52913, 3.257923], [5.568009, 5.80086, 3.975563], [7.926842, 6.937613, 5.179579], [3.475869, 6.836083, 16.082925], [3.48131, 4.258614, 15.355892], [5.700496, 5.55701, 14.428779], [3.478543, 6.832246, 13.499213], [3.474445, 4.267959, 12.598307], [5.702776, 5.551956, 11.684555], [3.468863, 6.836072, 10.755621], [3.470764, 4.263333, 9.845026], [5.699777, 5.558209, 8.957235], [3.464769, 6.819573, 8.011739], [3.468426, 4.269073, 7.064916], [5.7148, 5.567071, 6.397668], [3.558367, 1.566376, 17.308823], [5.87054, 2.730179, 18.519228], [8.091404, 4.026653, 19.242413], [3.642954, 1.442727, 20.168563], [5.868842, 2.735403, 21.112046], [8.097906, 4.014504, 22.005742], [5.570771, 0.679863, 0.478752], [7.817639, 1.949735, 1.38938], [10.023962, 3.275706, 2.355624], [5.569196, 0.678689, 3.248246], [7.776334, 1.976616, 3.962667], [10.095915, 3.118813, 5.164771], [5.704464, 2.977494, 16.082632], [10.165639, 8.118373, 15.352338], [7.931334, 1.696354, 14.430552], [5.705138, 2.975049, 13.497766], [10.158897, 8.128371, 12.600453], [7.930167, 1.692552, 11.686129], [5.702373, 2.979372, 10.757231], [5.705401, 0.399678, 9.848727], [7.934097, 1.698414, 8.957852], [5.703503, 2.973867, 8.021208], [5.70327, 0.416896, 7.116888], [7.935295, 1.676033, 6.379665], [5.786898, 5.424889, 17.308119], [8.095732, 6.5919, 18.504168], [10.319272, 7.884715, 19.244537], [5.870233, 5.300612, 20.16966], [8.092889, 6.595509, 21.092758], [10.328489, 7.877578, 22.003861], [7.794908, 4.532291, 0.48079], [10.027535, 5.818139, 1.323129], [12.223119, 7.096734, 2.359213], [7.80144, 4.536009, 3.263142], [10.041955, 5.825564, 3.806642], [12.280725, 6.948103, 5.165327], [7.933397, 6.836503, 16.07251], [7.936879, 4.257315, 15.353791], [10.158246, 5.555632, 14.427802], [7.933641, 6.83275, 13.495156], [7.929181, 4.267384, 12.599378], [10.15898, 5.552757, 11.679205], [7.936568, 6.83601, 10.75679], [7.93727, 4.261665, 9.847053], [10.157969, 5.552055, 8.931906], [7.947245, 6.820943, 8.021116], [7.928569, 4.263587, 7.085806], [10.149144, 5.566723, 6.227294]]}}, {"cell": "Σ3(111) tilt boundary with one Si", "site": "interstitial, 11 neighbours at 2.30–2.90 Å and the next at 3.89", "energy_from_the_grain_eV": -0.865, "k_mesh": [5, 5, 2], "energy_eV": -477511.7975730869, "stress_GPa": [[1.0229, 0.0015, 0.1898], [0.0015, 1.0262, -0.3558], [0.1898, -0.3558, -2.1072]], "total_site_moment_bohr_magnetons": 0.0, "start_made_by": "relaxation in the learned potential PET-OMat", "start_angstrom": {"symbols": ["Mo", "Mo", "Mo", "Mo", "Mo", "Mo", "Mo", "Mo", "Mo", "Mo", "Mo", "Mo", "Mo", "Mo", "Mo", "Mo", "Mo", "Mo", "Mo", "Mo", "Mo", "Mo", "Mo", "Mo", "Mo", "Mo", "Mo", "Mo", "Mo", "Mo", "Mo", "Mo", "Mo", "Mo", "Mo", "Mo", "Mo", "Mo", "Mo", "Mo", "Mo", "Mo", "Mo", "Mo", "Mo", "Mo", "Mo", "Mo", "Mo", "Mo", "Mo", "Mo", "Mo", "Mo", "Mo", "Mo", "Mo", "Mo", "Mo", "Mo", "Mo", "Mo", "Mo", "Mo", "Mo", "Mo", "Mo", "Mo", "Mo", "Mo", "Mo", "Mo", "Mo", "Mo", "Mo", "Mo", "Mo", "Mo", "Mo", "Mo", "Mo", "Mo", "Mo", "Mo", "Mo", "Mo", "Mo", "Mo", "Mo", "Mo", "Mo", "Mo", "Mo", "Mo", "Mo", "Mo", "Si"], "cell": [[8.912657, 0.0, 0.0], [4.456328, 7.718587, 0.0], [-1.931076, 0.771859, 22.430559]], "positions": [[-0.909907, 1.561502, 17.303214], [1.383022, 2.771002, 18.534955], [3.596904, 4.046146, 19.584709], [-0.862462, 1.475429, 20.162905], [1.33856, 2.750809, 21.139732], [3.594666, 4.042535, 22.146564], [1.06983, 0.697882, 0.504673], [3.290923, 1.970818, 1.40993], [5.524339, 3.27134, 2.35379], [1.075837, 0.684348, 3.281058], [3.295117, 1.978943, 3.972661], [5.628985, 3.109096, 5.169035], [1.289756, 2.948181, 16.053175], [5.738055, 8.081144, 15.343282], [3.498974, 1.623074, 14.360562], [1.254511, 2.926596, 13.452622], [5.723637, 8.095698, 12.572088], [3.500553, 1.652346, 11.652299], [1.264962, 2.941008, 10.730047], [1.273921, 0.373893, 9.830933], [3.497723, 1.666578, 8.937268], [1.273573, 2.945757, 8.009305], [1.266233, 0.387475, 7.084846], [3.500638, 1.666153, 6.379561], [1.282445, 5.450942, 17.283954], [3.591178, 6.611187, 18.552653], [5.811357, 7.916344, 19.24434], [1.334197, 5.346717, 20.238062], [3.589766, 6.648261, 21.144628], [5.815786, 7.90642, 22.032209], [3.291375, 4.560196, 0.514341], [5.530441, 5.84876, 1.411416], [7.752595, 7.130505, 2.331225], [3.301614, 4.54462, 3.282896], [5.52694, 5.843974, 3.97278], [7.857292, 6.968928, 5.168211], [3.503758, 6.78403, 16.073817], [3.50267, 4.238752, 14.995956], [5.758737, 5.539496, 14.359039], [3.504614, 6.828977, 13.456753], [3.500212, 4.23534, 12.459749], [5.735939, 5.52522, 11.651629], [3.502134, 6.81697, 10.73082], [3.502139, 4.233456, 9.812989], [5.728204, 5.530258, 8.93719], [3.503078, 6.807288, 8.009127], [3.493779, 4.247316, 7.080524], [5.729849, 5.526939, 6.379437], [3.554465, 1.502986, 17.332362], [5.803941, 2.771428, 18.520694], [8.046371, 4.057148, 19.231253], [3.596021, 1.434758, 20.24265], [5.844561, 2.749046, 21.136133], [8.05005, 4.03771, 22.029791], [5.526281, 0.690195, 0.515231], [7.770333, 1.970505, 1.408762], [9.980274, 3.271583, 2.330137], [5.532237, 0.681977, 3.281731], [7.759184, 1.978637, 3.97248], [10.083664, 3.110551, 5.166795], [5.71959, 2.942785, 16.039236], [10.190312, 8.082125, 15.336403], [7.959529, 1.656354, 14.432866], [5.75234, 2.927022, 13.449187], [10.191811, 8.095928, 12.570783], [7.957366, 1.660801, 11.659619], [5.738925, 2.941245, 10.728853], [5.730221, 0.373653, 9.830709], [7.95461, 1.668744, 8.939001], [5.732492, 2.945679, 8.009676], [5.722802, 0.387134, 7.086193], [7.95636, 1.6675, 6.379575], [5.801928, 5.436689, 17.305046], [8.042993, 6.630096, 18.524124], [10.275146, 7.913868, 19.241218], [5.856466, 5.346765, 20.239341], [8.045943, 6.622932, 21.117402], [10.283921, 7.906109, 22.031714], [7.761102, 4.560334, 0.51516], [9.987087, 5.835869, 1.401242], [12.208204, 7.130562, 2.330771], [7.762765, 4.54467, 3.282513], [9.983689, 5.839836, 3.968745], [12.311804, 6.969942, 5.167008], [7.96282, 6.785629, 16.067848], [7.961509, 4.216198, 15.331863], [10.155762, 5.538305, 14.356572], [7.960202, 6.798842, 13.476557], [7.957479, 4.225588, 12.570638], [10.178218, 5.525004, 11.650857], [7.958149, 6.805824, 10.740127], [7.958631, 4.233049, 9.830417], [10.180575, 5.529945, 8.936537], [7.959311, 6.805911, 8.013004], [7.951407, 4.246869, 7.086211], [10.183352, 5.527969, 6.37727], [3.532678, 4.117008, 17.294276]]}, "relaxed_by_dft_angstrom": {"symbols": ["Mo", "Mo", "Mo", "Mo", "Mo", "Mo", "Mo", "Mo", "Mo", "Mo", "Mo", "Mo", "Mo", "Mo", "Mo", "Mo", "Mo", "Mo", "Mo", "Mo", "Mo", "Mo", "Mo", "Mo", "Mo", "Mo", "Mo", "Mo", "Mo", "Mo", "Mo", "Mo", "Mo", "Mo", "Mo", "Mo", "Mo", "Mo", "Mo", "Mo", "Mo", "Mo", "Mo", "Mo", "Mo", "Mo", "Mo", "Mo", "Mo", "Mo", "Mo", "Mo", "Mo", "Mo", "Mo", "Mo", "Mo", "Mo", "Mo", "Mo", "Mo", "Mo", "Mo", "Mo", "Mo", "Mo", "Mo", "Mo", "Mo", "Mo", "Mo", "Mo", "Mo", "Mo", "Mo", "Mo", "Mo", "Mo", "Mo", "Mo", "Mo", "Mo", "Mo", "Mo", "Mo", "Mo", "Mo", "Mo", "Mo", "Mo", "Mo", "Mo", "Mo", "Mo", "Mo", "Mo", "Si"], "cell": [[8.912657, 0.0, 0.0], [4.456328, 7.718587, 0.0], [-1.931076, 0.771859, 22.430559]], "positions": [[-0.909111, 1.562213, 17.299478], [1.3601, 2.80235, 18.5393], [3.585056, 4.065323, 19.59855], [-0.874945, 1.49861, 20.172077], [1.331619, 2.771524, 21.154094], [3.583656, 4.066114, 22.141882], [1.060062, 0.720814, 0.520712], [3.28717, 1.994017, 1.417795], [5.516487, 3.291014, 2.370707], [1.069061, 0.701402, 3.293939], [3.285901, 1.997235, 3.982883], [5.628062, 3.110791, 5.170009], [1.302056, 2.915016, 16.050713], [5.750162, 8.056511, 15.329739], [3.51137, 1.59696, 14.346065], [1.265567, 2.908928, 13.439564], [5.73311, 8.07459, 12.563061], [3.510226, 1.635226, 11.637451], [1.274262, 2.924896, 10.724284], [1.280231, 0.357132, 9.821456], [3.502578, 1.650333, 8.93418], [1.277308, 2.929026, 7.999625], [1.268867, 0.372413, 7.066716], [3.508223, 1.650576, 6.380951], [1.290984, 5.43985, 17.29983], [3.57519, 6.636053, 18.555071], [5.80792, 7.934594, 19.255904], [1.319986, 5.374464, 20.246752], [3.581247, 6.66654, 21.155715], [5.804851, 7.93114, 22.037953], [3.284108, 4.582376, 0.529554], [5.522165, 5.863589, 1.418421], [7.74465, 7.151124, 2.344677], [3.291812, 4.563155, 3.295839], [5.520042, 5.864203, 3.982804], [7.853893, 6.973072, 5.166003], [3.518783, 6.757075, 16.066412], [3.51137, 4.212553, 14.991063], [5.771099, 5.51465, 14.348418], [3.513372, 6.806693, 13.441994], [3.510435, 4.214677, 12.457291], [5.743675, 5.504335, 11.637754], [3.509925, 6.797066, 10.724468], [3.509066, 4.216609, 9.80162], [5.734167, 5.515588, 8.933504], [3.508463, 6.792913, 7.999062], [3.496192, 4.232407, 7.06741], [5.736222, 5.509473, 6.380677], [3.548267, 1.528789, 17.30627], [5.793817, 2.801002, 18.526069], [8.034456, 4.082244, 19.253607], [3.583291, 1.462103, 20.242739], [5.834364, 2.769728, 21.153032], [8.038801, 4.061298, 22.038215], [5.515515, 0.717849, 0.531495], [7.75808, 1.993687, 1.416762], [9.972482, 3.294399, 2.342656], [5.523892, 0.69805, 3.296434], [7.757685, 1.995623, 3.978779], [10.082562, 3.111993, 5.169877], [5.733812, 2.915174, 16.036267], [10.196354, 8.056681, 15.328773], [7.970846, 1.632678, 14.422543], [5.759359, 2.90995, 13.437773], [10.202441, 8.074474, 12.563239], [7.966744, 1.641581, 11.649393], [5.74538, 2.924562, 10.723753], [5.739203, 0.356564, 9.8223], [7.961288, 1.652794, 8.931519], [5.738903, 2.929765, 8.002271], [5.725003, 0.371589, 7.073736], [7.957846, 1.653284, 6.377483], [5.801784, 5.437564, 17.302764], [8.029175, 6.655963, 18.531424], [10.25908, 7.934217, 19.253775], [5.842918, 5.372528, 20.244767], [8.037601, 6.645632, 21.135401], [10.272972, 7.93123, 22.038537], [7.74725, 4.582524, 0.530218], [9.978519, 5.856693, 1.407171], [12.199189, 7.15069, 2.343738], [7.755597, 4.563599, 3.296652], [9.975855, 5.860137, 3.974609], [12.311112, 6.971853, 5.168304], [7.97587, 6.76391, 16.059721], [7.97258, 4.203504, 15.325831], [10.168163, 5.512569, 14.349824], [7.97029, 6.779665, 13.457818], [7.967896, 4.205041, 12.563637], [10.190217, 5.503951, 11.638529], [7.966539, 6.787366, 10.735963], [7.966534, 4.215043, 9.822475], [10.186033, 5.514335, 8.931702], [7.964429, 6.790263, 8.004104], [7.954204, 4.23191, 7.073498], [10.186968, 5.512886, 6.375586], [3.545465, 4.131811, 17.295084]]}}, {"cell": "clean Σ5(310) tilt boundary", "k_mesh": [4, 3, 2], "energy_eV": -536478.7036538422, "stress_GPa": [[3.341, 0.0, -0.0], [0.0, 1.9473, -0.0], [-0.0, -0.0, 0.4191]], "total_site_moment_bohr_magnetons": 0.0, "start_made_by": "relaxation in the learned potential PET-OMat", "start_angstrom": {"symbols": ["Mo", "Mo", "Mo", "Mo", "Mo", "Mo", "Mo", "Mo", "Mo", "Mo", "Mo", "Mo", "Mo", "Mo", "Mo", "Mo", "Mo", "Mo", "Mo", "Mo", "Mo", "Mo", "Mo", "Mo", "Mo", "Mo", "Mo", "Mo", "Mo", "Mo", "Mo", "Mo", "Mo", "Mo", "Mo", "Mo", "Mo", "Mo", "Mo", "Mo", "Mo", "Mo", "Mo", "Mo", "Mo", "Mo", "Mo", "Mo", "Mo", "Mo", "Mo", "Mo", "Mo", "Mo", "Mo", "Mo", "Mo", "Mo", "Mo", "Mo", "Mo", "Mo", "Mo", "Mo", "Mo", "Mo", "Mo", "Mo", "Mo", "Mo", "Mo", "Mo", "Mo", "Mo", "Mo", "Mo", "Mo", "Mo", "Mo", "Mo", "Mo", "Mo", "Mo", "Mo", "Mo", "Mo", "Mo", "Mo", "Mo", "Mo", "Mo", "Mo", "Mo", "Mo", "Mo", "Mo", "Mo", "Mo", "Mo", "Mo", "Mo", "Mo", "Mo", "Mo", "Mo", "Mo", "Mo", "Mo"], "cell": [[9.4533, 0.0, 0.0], [0.0, 9.964653, 0.0], [0.0, 0.0, 18.447028]], "positions": [[1.595761, 3.231498, 14.533209], [3.253524, 1.236072, 15.439747], [3.229547, 4.246029, 16.446156], [1.664673, 2.236497, 17.459469], [0.089123, 0.262707, 18.42249], [3.229547, 3.235501, 0.988775], [1.677974, 1.263132, 1.995184], [1.595761, 4.250032, 2.901722], [3.5426, 2.213315, 4.105708], [1.96705, 0.285889, 13.329222], [2.338338, 3.231498, 12.125236], [0.680576, 1.236072, 11.218698], [3.855652, 4.246029, 10.212289], [2.269427, 2.236497, 9.198976], [0.693877, 0.262707, 8.235955], [3.855652, 3.235501, 7.222642], [2.256126, 1.263132, 6.216233], [2.338338, 4.250032, 5.309695], [3.171311, 8.213825, 14.533209], [4.829074, 6.218399, 15.439747], [4.805097, 9.228356, 16.446156], [3.240223, 7.218823, 17.459469], [1.664673, 5.245033, 18.42249], [4.805097, 8.217828, 0.988775], [3.253524, 6.245458, 1.995184], [3.171311, 9.232358, 2.901722], [5.11815, 7.195641, 4.105708], [3.5426, 5.268216, 13.329222], [3.913888, 8.213825, 12.125236], [2.256126, 6.218399, 11.218698], [5.431202, 9.228356, 10.212289], [3.844977, 7.218823, 9.198976], [2.269427, 5.245033, 8.235955], [5.431202, 8.217828, 7.222642], [3.831676, 6.245458, 6.216233], [3.913888, 9.232358, 5.309695], [4.746861, 3.231498, 14.533209], [6.404624, 1.236072, 15.439747], [6.380647, 4.246029, 16.446156], [4.815773, 2.236497, 17.459469], [3.240223, 0.262707, 18.42249], [6.380647, 3.235501, 0.988775], [4.829074, 1.263132, 1.995184], [4.746861, 4.250032, 2.901722], [6.6937, 2.213315, 4.105708], [5.11815, 0.285889, 13.329222], [5.489438, 3.231498, 12.125236], [3.831676, 1.236072, 11.218698], [7.006752, 4.246029, 10.212289], [5.420527, 2.236497, 9.198976], [3.844977, 0.262707, 8.235955], [7.006752, 3.235501, 7.222642], [5.407226, 1.263132, 6.216233], [5.489438, 4.250032, 5.309695], [6.322411, 8.213825, 14.533209], [7.980174, 6.218399, 15.439747], [7.956197, 9.228356, 16.446156], [6.391323, 7.218823, 17.459469], [4.815773, 5.245033, 18.42249], [7.956197, 8.217828, 0.988775], [6.404624, 6.245458, 1.995184], [6.322411, 9.232358, 2.901722], [8.26925, 7.195641, 4.105708], [6.6937, 5.268216, 13.329222], [7.064988, 8.213825, 12.125236], [5.407226, 6.218399, 11.218698], [8.582302, 9.228356, 10.212289], [6.996077, 7.218823, 9.198976], [5.420527, 5.245033, 8.235955], [8.582302, 8.217828, 7.222642], [6.982776, 6.245458, 6.216233], [7.064988, 9.232358, 5.309695], [7.897961, 3.231498, 14.533209], [0.102424, 1.236072, 15.439747], [0.078447, 4.246029, 16.446156], [7.966873, 2.236497, 17.459469], [6.391323, 0.262707, 18.42249], [0.078447, 3.235501, 0.988775], [7.980174, 1.263132, 1.995184], [7.897961, 4.250032, 2.901722], [0.3915, 2.213315, 4.105708], [8.26925, 0.285889, 13.329222], [8.640538, 3.231498, 12.125236], [6.982776, 1.236072, 11.218698], [0.704552, 4.246029, 10.212289], [8.571627, 2.236497, 9.198976], [6.996077, 0.262707, 8.235955], [0.704552, 3.235501, 7.222642], [8.558326, 1.263132, 6.216233], [8.640538, 4.250032, 5.309695], [0.020211, 8.213825, 14.533209], [1.677974, 6.218399, 15.439747], [1.653997, 9.228356, 16.446156], [0.089123, 7.218823, 17.459469], [7.966873, 5.245033, 18.42249], [1.653997, 8.217828, 0.988775], [0.102424, 6.245458, 1.995184], [0.020211, 9.232358, 2.901722], [1.96705, 7.195641, 4.105708], [0.3915, 5.268216, 13.329222], [0.762788, 8.213825, 12.125236], [8.558326, 6.218399, 11.218698], [2.280102, 9.228356, 10.212289], [0.693877, 7.218823, 9.198976], [8.571627, 5.245033, 8.235955], [2.280102, 8.217828, 7.222642], [0.680576, 6.245458, 6.216233], [0.762788, 9.232358, 5.309695]]}, "relaxed_by_dft_angstrom": {"symbols": ["Mo", "Mo", "Mo", "Mo", "Mo", "Mo", "Mo", "Mo", "Mo", "Mo", "Mo", "Mo", "Mo", "Mo", "Mo", "Mo", "Mo", "Mo", "Mo", "Mo", "Mo", "Mo", "Mo", "Mo", "Mo", "Mo", "Mo", "Mo", "Mo", "Mo", "Mo", "Mo", "Mo", "Mo", "Mo", "Mo", "Mo", "Mo", "Mo", "Mo", "Mo", "Mo", "Mo", "Mo", "Mo", "Mo", "Mo", "Mo", "Mo", "Mo", "Mo", "Mo", "Mo", "Mo", "Mo", "Mo", "Mo", "Mo", "Mo", "Mo", "Mo", "Mo", "Mo", "Mo", "Mo", "Mo", "Mo", "Mo", "Mo", "Mo", "Mo", "Mo", "Mo", "Mo", "Mo", "Mo", "Mo", "Mo", "Mo", "Mo", "Mo", "Mo", "Mo", "Mo", "Mo", "Mo", "Mo", "Mo", "Mo", "Mo", "Mo", "Mo", "Mo", "Mo", "Mo", "Mo", "Mo", "Mo", "Mo", "Mo", "Mo", "Mo", "Mo", "Mo", "Mo", "Mo", "Mo", "Mo"], "cell": [[9.4533, 0.0, 0.0], [0.0, 9.964653, 0.0], [0.0, 0.0, 18.447028]], "positions": [[1.545399, 3.231397, 14.525687], [3.215386, 1.236383, 15.444027], [3.210681, 4.246553, 16.451432], [1.638104, 2.239576, 17.453276], [0.062554, 0.259628, 18.428683], [3.210681, 3.234977, 0.983498], [1.639836, 1.262821, 1.990903], [1.545399, 4.250133, 2.909244], [3.5426, 2.216938, 4.105708], [1.96705, 0.282266, 13.329222], [2.388701, 3.231397, 12.132758], [0.718713, 1.236383, 11.214417], [3.874518, 4.246553, 10.207012], [2.295996, 2.239576, 9.205169], [0.720446, 0.259628, 8.229762], [3.874518, 3.234977, 7.227918], [2.294263, 1.262821, 6.220513], [2.388701, 4.250133, 5.302173], [3.120949, 8.213724, 14.525687], [4.790936, 6.218709, 15.444027], [4.786231, 9.22888, 16.451432], [3.213654, 7.221902, 17.453276], [1.638104, 5.241955, 18.428683], [4.786231, 8.217304, 0.983498], [3.215386, 6.245147, 1.990903], [3.120949, 9.23246, 2.909244], [5.11815, 7.199264, 4.105708], [3.5426, 5.264593, 13.329222], [3.964251, 8.213724, 12.132758], [2.294263, 6.218709, 11.214417], [5.450068, 9.22888, 10.207012], [3.871546, 7.221902, 9.205169], [2.295996, 5.241955, 8.229762], [5.450068, 8.217304, 7.227918], [3.869813, 6.245147, 6.220513], [3.964251, 9.23246, 5.302173], [4.696499, 3.231397, 14.525687], [6.366486, 1.236383, 15.444027], [6.361781, 4.246553, 16.451432], [4.789204, 2.239576, 17.453276], [3.213654, 0.259628, 18.428683], [6.361781, 3.234977, 0.983498], [4.790936, 1.262821, 1.990903], [4.696499, 4.250133, 2.909244], [6.6937, 2.216938, 4.105708], [5.11815, 0.282266, 13.329222], [5.539801, 3.231397, 12.132758], [3.869813, 1.236383, 11.214417], [7.025618, 4.246553, 10.207012], [5.447096, 2.239576, 9.205169], [3.871546, 0.259628, 8.229762], [7.025618, 3.234977, 7.227918], [5.445363, 1.262821, 6.220513], [5.539801, 4.250133, 5.302173], [6.272049, 8.213724, 14.525687], [7.942036, 6.218709, 15.444027], [7.937331, 9.22888, 16.451432], [6.364754, 7.221902, 17.453276], [4.789204, 5.241955, 18.428683], [7.937331, 8.217304, 0.983498], [6.366486, 6.245147, 1.990903], [6.272049, 9.23246, 2.909244], [8.26925, 7.199264, 4.105708], [6.6937, 5.264593, 13.329222], [7.115351, 8.213724, 12.132758], [5.445363, 6.218709, 11.214417], [8.601168, 9.22888, 10.207012], [7.022646, 7.221902, 9.205169], [5.447096, 5.241955, 8.229762], [8.601168, 8.217304, 7.227918], [7.020913, 6.245147, 6.220513], [7.115351, 9.23246, 5.302173], [7.847599, 3.231397, 14.525687], [0.064286, 1.236383, 15.444027], [0.059581, 4.246553, 16.451432], [7.940304, 2.239576, 17.453276], [6.364754, 0.259628, 18.428683], [0.059581, 3.234977, 0.983498], [7.942036, 1.262821, 1.990903], [7.847599, 4.250133, 2.909244], [0.3915, 2.216938, 4.105708], [8.26925, 0.282266, 13.329222], [8.690901, 3.231397, 12.132758], [7.020913, 1.236383, 11.214417], [0.723418, 4.246553, 10.207012], [8.598196, 2.239576, 9.205169], [7.022646, 0.259628, 8.229762], [0.723418, 3.234977, 7.227918], [8.596463, 1.262821, 6.220513], [8.690901, 4.250133, 5.302173], [-0.030151, 8.213724, 14.525687], [1.639836, 6.218709, 15.444027], [1.635131, 9.22888, 16.451432], [0.062554, 7.221902, 17.453276], [7.940304, 5.241955, 18.428683], [1.635131, 8.217304, 0.983498], [0.064286, 6.245147, 1.990903], [-0.030151, 9.23246, 2.909244], [1.96705, 7.199264, 4.105708], [0.3915, 5.264593, 13.329222], [0.813151, 8.213724, 12.132758], [8.596463, 6.218709, 11.214417], [2.298968, 9.22888, 10.207012], [0.720446, 7.221902, 9.205169], [8.598196, 5.241955, 8.229762], [2.298968, 8.217304, 7.227918], [0.718713, 6.245147, 6.220513], [0.813151, 9.23246, 5.302173]]}}, {"cell": "Σ5(310) tilt boundary with one Si", "site": "in place of one Mo, 0.2 Å from site 2, with like sites only 2.54 Å apart, 10 neighbours at 2.53–2.99 Å and the next at 3.32", "energy_from_the_grain_eV": -0.587, "k_mesh": [4, 3, 2], "energy_eV": -532151.2597811464, "stress_GPa": [[3.6319, 0.1201, 0.2878], [0.1201, 2.4368, -0.2742], [0.2878, -0.2742, 0.9948]], "total_site_moment_bohr_magnetons": 0.0, "start_made_by": "relaxation in the learned potential PET-OMat", "start_angstrom": {"symbols": ["Mo", "Mo", "Mo", "Mo", "Mo", "Mo", "Mo", "Mo", "Mo", "Mo", "Mo", "Mo", "Mo", "Mo", "Mo", "Mo", "Mo", "Mo", "Mo", "Mo", "Mo", "Mo", "Mo", "Mo", "Mo", "Mo", "Mo", "Mo", "Mo", "Mo", "Mo", "Mo", "Mo", "Mo", "Mo", "Mo", "Mo", "Mo", "Mo", "Mo", "Mo", "Mo", "Mo", "Mo", "Mo", "Mo", "Mo", "Mo", "Mo", "Mo", "Mo", "Mo", "Mo", "Mo", "Mo", "Mo", "Mo", "Mo", "Mo", "Mo", "Mo", "Si", "Mo", "Mo", "Mo", "Mo", "Mo", "Mo", "Mo", "Mo", "Mo", "Mo", "Mo", "Mo", "Mo", "Mo", "Mo", "Mo", "Mo", "Mo", "Mo", "Mo", "Mo", "Mo", "Mo", "Mo", "Mo", "Mo", "Mo", "Mo", "Mo", "Mo", "Mo", "Mo", "Mo", "Mo", "Mo", "Mo", "Mo", "Mo", "Mo", "Mo", "Mo", "Mo", "Mo", "Mo", "Mo", "Mo"], "cell": [[9.4533, 0.0, 0.0], [0.0, 9.964653, 0.0], [0.0, 0.0, 18.447028]], "positions": [[1.552805, 3.218767, 14.53361], [3.227106, 1.2263, 15.46415], [3.225073, 4.234156, 16.470167], [1.655753, 2.227875, 17.470137], [0.081471, 0.248615, 18.435956], [3.230341, 3.212355, 1.006738], [1.647788, 1.250717, 2.010541], [1.561798, 4.243346, 2.910747], [3.542793, 2.216044, 4.113826], [1.969909, 0.2829, 13.339625], [2.378103, 3.241319, 12.136956], [0.71008, 1.247653, 11.221766], [3.864412, 4.263107, 10.211847], [2.280836, 2.254362, 9.21204], [0.699407, 0.274507, 8.230437], [3.859218, 3.260864, 7.233479], [2.265941, 1.283168, 6.231706], [2.378562, 4.26402, 5.308324], [3.134496, 8.210177, 14.538332], [4.804188, 6.206611, 15.456519], [4.799258, 9.214582, 16.468465], [3.228912, 7.208988, 17.465], [1.655106, 5.237773, 18.433335], [4.816638, 8.206776, 1.009764], [3.233906, 6.239626, 2.00311], [3.1162, 9.227249, 2.927336], [5.134955, 7.286146, 4.113166], [3.544695, 5.263378, 13.34308], [3.958887, 8.225178, 12.138016], [2.288459, 6.232371, 11.222001], [5.439829, 9.24428, 10.209083], [3.859766, 7.238195, 9.203509], [2.282812, 5.258725, 8.236203], [5.43568, 8.248369, 7.21751], [3.85926, 6.270101, 6.20434], [3.91207, 9.260008, 5.329329], [4.703917, 3.220624, 14.53643], [6.374996, 1.217531, 15.487628], [6.372849, 4.231454, 16.467344], [4.804213, 2.224098, 17.478417], [3.238022, 0.245234, 18.45424], [6.372357, 3.224036, 1.007716], [4.825387, 1.225343, 2.03509], [4.703125, 4.254088, 2.917676], [6.68696, 2.258838, 4.11184], [5.122497, 0.287696, 13.341219], [5.529471, 3.243681, 12.136572], [3.862418, 1.249471, 11.225382], [7.01509, 4.264155, 10.209991], [5.433568, 2.257052, 9.208895], [3.855938, 0.280007, 8.240809], [7.010613, 3.256858, 7.232683], [5.421127, 1.28948, 6.222905], [5.531279, 4.279318, 5.302704], [6.279487, 8.209525, 14.533268], [7.953155, 6.205705, 15.450694], [7.952677, 9.218706, 16.451595], [6.377343, 7.205196, 17.462671], [4.805708, 5.228767, 18.444424], [7.9866, 8.182684, 0.941673], [6.389599, 6.254287, 2.025309], [6.41556, 9.136663, 2.792105], [8.276294, 7.194139, 4.102262], [6.695241, 5.262334, 13.337713], [7.10854, 8.224145, 12.134635], [5.440325, 6.233395, 11.219793], [8.588711, 9.240032, 10.20141], [7.009215, 7.242502, 9.197687], [5.434751, 5.268136, 8.228068], [8.564307, 8.245705, 7.199259], [7.004436, 6.275155, 6.212158], [7.054652, 9.286604, 5.225227], [7.850147, 3.218996, 14.533852], [0.072977, 1.226124, 15.456678], [0.07075, 4.232067, 16.464383], [7.956286, 2.22455, 17.472603], [6.382384, 0.230524, 18.483714], [0.075571, 3.213866, 0.996363], [7.949738, 1.241689, 2.022038], [7.868565, 4.243628, 2.908612], [0.390359, 2.218785, 4.118018], [8.270752, 0.282942, 13.335568], [8.679437, 3.239522, 12.136458], [7.012666, 1.248892, 11.219688], [0.712297, 4.260727, 10.21071], [8.582851, 2.254494, 9.206127], [7.006269, 0.274346, 8.215551], [0.707001, 3.252362, 7.232989], [8.560496, 1.273516, 6.213248], [8.679641, 4.265837, 5.306634], [-0.020945, 8.207804, 14.533291], [1.654939, 6.206284, 15.438996], [1.651882, 9.21902, 16.464127], [0.085275, 7.205381, 17.452629], [7.954368, 5.21847, 18.433527], [1.665376, 8.206821, 0.990302], [0.086538, 6.226931, 1.988691], [-0.029937, 9.208272, 2.900313], [1.962049, 7.193528, 4.118479], [0.393227, 5.260336, 13.338038], [0.80534, 8.223076, 12.135105], [8.590052, 6.231669, 11.219312], [2.28693, 9.241957, 10.212211], [0.705905, 7.235646, 9.209021], [8.584257, 5.266558, 8.229703], [2.275608, 8.232488, 7.23239], [0.699047, 6.262711, 6.22043], [0.788731, 9.247744, 5.304683]]}, "relaxed_by_dft_angstrom": {"symbols": ["Mo", "Mo", "Mo", "Mo", "Mo", "Mo", "Mo", "Mo", "Mo", "Mo", "Mo", "Mo", "Mo", "Mo", "Mo", "Mo", "Mo", "Mo", "Mo", "Mo", "Mo", "Mo", "Mo", "Mo", "Mo", "Mo", "Mo", "Mo", "Mo", "Mo", "Mo", "Mo", "Mo", "Mo", "Mo", "Mo", "Mo", "Mo", "Mo", "Mo", "Mo", "Mo", "Mo", "Mo", "Mo", "Mo", "Mo", "Mo", "Mo", "Mo", "Mo", "Mo", "Mo", "Mo", "Mo", "Mo", "Mo", "Mo", "Mo", "Mo", "Mo", "Si", "Mo", "Mo", "Mo", "Mo", "Mo", "Mo", "Mo", "Mo", "Mo", "Mo", "Mo", "Mo", "Mo", "Mo", "Mo", "Mo", "Mo", "Mo", "Mo", "Mo", "Mo", "Mo", "Mo", "Mo", "Mo", "Mo", "Mo", "Mo", "Mo", "Mo", "Mo", "Mo", "Mo", "Mo", "Mo", "Mo", "Mo", "Mo", "Mo", "Mo", "Mo", "Mo", "Mo", "Mo", "Mo", "Mo"], "cell": [[9.4533, 0.0, 0.0], [0.0, 9.964653, 0.0], [0.0, 0.0, 18.447028]], "positions": [[1.549691, 3.217995, 14.531259], [3.22628, 1.227463, 15.46604], [3.221034, 4.231808, 16.469981], [1.648902, 2.226967, 17.471308], [0.083795, 0.248742, 18.430462], [3.223515, 3.212207, 1.007101], [1.647448, 1.247552, 2.011806], [1.548514, 4.242849, 2.915453], [3.547327, 2.217881, 4.117913], [1.971359, 0.284293, 13.3371], [2.376648, 3.24405, 12.137214], [0.709899, 1.248224, 11.221204], [3.866372, 4.26203, 10.21143], [2.283183, 2.253677, 9.212904], [0.703005, 0.27446, 8.231297], [3.863242, 3.259042, 7.233312], [2.261977, 1.286317, 6.231225], [2.395038, 4.265412, 5.305538], [3.136646, 8.21233, 14.542659], [4.806443, 6.204944, 15.457178], [4.794358, 9.216993, 16.463172], [3.224826, 7.207949, 17.46329], [1.650853, 5.237176, 18.434035], [4.808242, 8.209122, 1.005496], [3.232732, 6.236722, 2.004684], [3.12619, 9.228544, 2.925516], [5.134179, 7.320432, 4.111132], [3.543036, 5.263431, 13.344905], [3.967586, 8.220884, 12.142593], [2.287879, 6.229778, 11.221614], [5.442463, 9.24326, 10.211908], [3.863459, 7.238981, 9.203182], [2.283114, 5.261254, 8.237486], [5.438167, 8.244872, 7.219971], [3.863859, 6.268402, 6.19951], [3.907375, 9.260652, 5.326625], [4.700023, 3.220034, 14.532557], [6.375285, 1.217931, 15.484348], [6.368237, 4.228622, 16.463188], [4.798461, 2.224763, 17.473514], [3.228307, 0.248121, 18.451253], [6.368206, 3.22809, 1.007776], [4.822989, 1.228745, 2.033672], [4.704695, 4.257535, 2.919549], [6.684006, 2.238268, 4.113022], [5.122062, 0.289848, 13.341528], [5.529423, 3.244927, 12.137677], [3.861851, 1.247435, 11.226994], [7.017973, 4.262236, 10.207802], [5.438816, 2.256717, 9.210836], [3.856741, 0.280321, 8.243034], [7.01526, 3.258613, 7.229716], [5.407906, 1.293566, 6.230817], [5.536772, 4.271346, 5.299756], [6.279786, 8.20871, 14.533135], [7.955402, 6.203715, 15.450472], [7.946972, 9.218999, 16.450479], [6.374516, 7.19741, 17.456848], [4.804213, 5.228881, 18.442576], [7.97892, 8.181404, 0.940667], [6.392977, 6.262675, 2.01961], [6.445241, 9.149945, 2.788739], [8.270979, 7.203348, 4.111951], [6.696291, 5.259064, 13.339107], [7.112649, 8.223132, 12.13843], [5.439058, 6.230485, 11.218302], [8.592875, 9.239364, 10.205806], [7.011232, 7.242713, 9.200884], [5.434597, 5.267083, 8.227914], [8.569927, 8.246329, 7.205566], [7.002811, 6.270332, 6.218717], [7.051044, 9.287809, 5.240817], [7.844967, 3.214787, 14.530492], [0.074896, 1.225124, 15.456739], [0.066056, 4.22839, 16.464417], [7.950967, 2.224082, 17.468562], [6.375412, 0.229577, 18.486712], [0.07179, 3.214292, 0.998547], [7.954425, 1.233434, 2.006518], [7.853803, 4.237235, 2.912797], [0.380806, 2.226673, 4.121799], [8.273088, 0.286017, 13.335778], [8.680725, 3.238457, 12.138051], [7.012774, 1.246588, 11.218646], [0.714788, 4.260631, 10.210852], [8.587332, 2.25333, 9.208958], [7.011688, 0.277459, 8.221534], [0.708868, 3.25496, 7.230147], [8.558989, 1.277603, 6.214785], [8.688093, 4.272541, 5.300306], [-0.025955, 8.206235, 14.533701], [1.658894, 6.20735, 15.438104], [1.647665, 9.216819, 16.460109], [0.085347, 7.201697, 17.447775], [7.951572, 5.219127, 18.43643], [1.661577, 8.205754, 0.990731], [0.087571, 6.221293, 1.995046], [-0.02689, 9.195853, 2.89812], [1.969054, 7.194606, 4.118333], [0.392387, 5.259661, 13.336118], [0.811091, 8.223019, 12.138548], [8.589843, 6.229078, 11.217908], [2.290882, 9.238344, 10.215886], [0.709935, 7.236246, 9.208143], [8.583846, 5.264131, 8.229429], [2.278782, 8.23219, 7.226671], [0.702931, 6.268632, 6.221711], [0.790633, 9.252392, 5.299161]]}}, {"cell": "Σ5(310) tilt boundary with one Si", "site": "interstitial, 9 neighbours at 2.36–2.99 Å and the next at 3.75", "energy_from_the_grain_eV": -0.219, "k_mesh": [4, 3, 2], "energy_eV": -537118.3985324162, "stress_GPa": [[1.4922, -0.0, 0.8116], [-0.0, 0.7279, -0.0], [0.8116, -0.0, -2.1056]], "total_site_moment_bohr_magnetons": 0.0, "start_made_by": "relaxation in the learned potential PET-OMat", "start_angstrom": {"symbols": ["Mo", "Mo", "Mo", "Mo", "Mo", "Mo", "Mo", "Mo", "Mo", "Mo", "Mo", "Mo", "Mo", "Mo", "Mo", "Mo", "Mo", "Mo", "Mo", "Mo", "Mo", "Mo", "Mo", "Mo", "Mo", "Mo", "Mo", "Mo", "Mo", "Mo", "Mo", "Mo", "Mo", "Mo", "Mo", "Mo", "Mo", "Mo", "Mo", "Mo", "Mo", "Mo", "Mo", "Mo", "Mo", "Mo", "Mo", "Mo", "Mo", "Mo", "Mo", "Mo", "Mo", "Mo", "Mo", "Mo", "Mo", "Mo", "Mo", "Mo", "Mo", "Mo", "Mo", "Mo", "Mo", "Mo", "Mo", "Mo", "Mo", "Mo", "Mo", "Mo", "Mo", "Mo", "Mo", "Mo", "Mo", "Mo", "Mo", "Mo", "Mo", "Mo", "Mo", "Mo", "Mo", "Mo", "Mo", "Mo", "Mo", "Mo", "Mo", "Mo", "Mo", "Mo", "Mo", "Mo", "Mo", "Mo", "Mo", "Mo", "Mo", "Mo", "Mo", "Mo", "Mo", "Mo", "Mo", "Mo", "Si"], "cell": [[9.4533, 0.0, 0.0], [0.0, 9.964653, 0.0], [0.0, 0.0, 18.447028]], "positions": [[1.570691, 3.23773, 14.531536], [3.245185, 1.242591, 15.431168], [3.24341, 4.253799, 16.446542], [1.684612, 2.246068, 17.446706], [0.123846, 0.268732, 18.406585], [3.249659, 3.255308, 0.969441], [1.704739, 1.261293, 1.991636], [1.579529, 4.25855, 2.909312], [3.486429, 2.280236, 4.136391], [1.966318, 0.283711, 13.335926], [2.363591, 3.238964, 12.143136], [0.688875, 1.243097, 11.238898], [3.842793, 4.252022, 10.227867], [2.250989, 2.247943, 9.235825], [0.661872, 0.268732, 8.262786], [3.818285, 3.253259, 7.262147], [2.210206, 1.289036, 6.266379], [2.330639, 4.285745, 5.328822], [3.145492, 8.216579, 14.529965], [4.819471, 6.2218, 15.435844], [4.822459, 9.23631, 16.435125], [3.256122, 7.222127, 17.445651], [1.683711, 5.24598, 18.425937], [4.84245, 8.207153, 0.933114], [3.253965, 6.251834, 2.001321], [3.197261, 9.218764, 2.890982], [5.119509, 7.26893, 4.111171], [3.543075, 5.271556, 13.335462], [3.940585, 8.213988, 12.145021], [2.264677, 6.221526, 11.236954], [5.416557, 9.23631, 10.234245], [3.830628, 7.217252, 9.24116], [2.252987, 5.240607, 8.256808], [5.396566, 8.207153, 7.289227], [3.844664, 6.238721, 6.243783], [3.716161, 9.134541, 5.512243], [4.71778, 3.239869, 14.522569], [6.399623, 1.245026, 15.418141], [6.396223, 4.252022, 16.441503], [4.832845, 2.254881, 17.414591], [3.258175, 0.263208, 18.404627], [6.420731, 3.253259, 0.960195], [4.854631, 1.304622, 1.834761], [4.739226, 4.265218, 2.902824], [6.752588, 2.280236, 4.085951], [5.119509, 0.280973, 13.334685], [5.521238, 3.239869, 12.146801], [3.839394, 1.245026, 11.251229], [6.995606, 4.253799, 10.222828], [5.406173, 2.254881, 9.25478], [3.811465, 0.269599, 8.303158], [6.989357, 3.255308, 7.2529], [5.384387, 1.304622, 6.387581], [5.499792, 4.265218, 5.319519], [6.298433, 8.213988, 14.52435], [7.97434, 6.221526, 15.432416], [7.978771, 9.23639, 16.427248], [6.408391, 7.217252, 17.428211], [4.830552, 5.242177, 18.418478], [8.042482, 8.191862, 0.901753], [6.394353, 6.238721, 1.978558], [6.522858, 9.134541, 2.7101], [8.288221, 7.2069, 4.109014], [6.695942, 5.271556, 13.333909], [7.093526, 8.216579, 12.139406], [5.419546, 6.2218, 11.233526], [8.564344, 9.234205, 10.225616], [6.982896, 7.222127, 9.223719], [5.408466, 5.242177, 8.250893], [8.540587, 8.216956, 7.252417], [6.985052, 6.251834, 6.221021], [7.041757, 9.218764, 5.33136], [7.875427, 3.238964, 14.526235], [0.096842, 1.243097, 15.430471], [0.095663, 4.250801, 16.445604], [7.988029, 2.247943, 17.433545], [6.427553, 0.269599, 18.366213], [0.112781, 3.245662, 0.974474], [8.028811, 1.289036, 1.955963], [7.90838, 4.285745, 2.893521], [0.392859, 2.204035, 4.111171], [8.272699, 0.283711, 13.333445], [8.668327, 3.23773, 12.137834], [6.993832, 1.242591, 11.238202], [0.690053, 4.250801, 10.223766], [8.554406, 2.246068, 9.222665], [6.980844, 0.263208, 8.264744], [0.672936, 3.245662, 7.247868], [8.534278, 1.261293, 6.230706], [8.659489, 4.25855, 5.313031], [-0.000207, 8.216786, 14.530412], [1.671434, 6.220653, 15.438768], [1.674672, 9.234205, 16.443754], [0.117266, 7.215026, 17.434831], [7.986031, 5.240607, 18.412563], [1.698429, 8.216956, 0.969925], [0.10965, 6.248242, 1.988615], [0.052806, 9.23843, 2.892937], [1.950796, 7.2069, 4.113329], [0.392859, 5.268482, 13.334685], [0.785925, 8.216786, 12.138959], [8.567583, 6.220653, 11.230602], [2.260245, 9.23639, 10.242122], [0.668452, 7.215026, 9.23454], [8.555307, 5.24598, 8.243434], [2.196534, 8.191862, 7.320589], [0.676067, 6.248242, 6.233727], [0.732912, 9.23843, 5.329406], [5.119509, 0.407603, 4.111171]]}, "relaxed_by_dft_angstrom": {"symbols": ["Mo", "Mo", "Mo", "Mo", "Mo", "Mo", "Mo", "Mo", "Mo", "Mo", "Mo", "Mo", "Mo", "Mo", "Mo", "Mo", "Mo", "Mo", "Mo", "Mo", "Mo", "Mo", "Mo", "Mo", "Mo", "Mo", "Mo", "Mo", "Mo", "Mo", "Mo", "Mo", "Mo", "Mo", "Mo", "Mo", "Mo", "Mo", "Mo", "Mo", "Mo", "Mo", "Mo", "Mo", "Mo", "Mo", "Mo", "Mo", "Mo", "Mo", "Mo", "Mo", "Mo", "Mo", "Mo", "Mo", "Mo", "Mo", "Mo", "Mo", "Mo", "Mo", "Mo", "Mo", "Mo", "Mo", "Mo", "Mo", "Mo", "Mo", "Mo", "Mo", "Mo", "Mo", "Mo", "Mo", "Mo", "Mo", "Mo", "Mo", "Mo", "Mo", "Mo", "Mo", "Mo", "Mo", "Mo", "Mo", "Mo", "Mo", "Mo", "Mo", "Mo", "Mo", "Mo", "Mo", "Mo", "Mo", "Mo", "Mo", "Mo", "Mo", "Mo", "Mo", "Mo", "Mo", "Mo", "Mo", "Si"], "cell": [[9.4533, 0.0, 0.0], [0.0, 9.964653, 0.0], [0.0, 0.0, 18.447028]], "positions": [[1.566935, 3.243667, 14.529908], [3.248115, 1.244627, 15.42154], [3.241502, 4.251242, 16.4464], [1.685256, 2.246276, 17.440085], [0.12525, 0.266812, 18.396852], [3.249, 3.255677, 0.974885], [1.71289, 1.264041, 1.979519], [1.581154, 4.254667, 2.91381], [3.482869, 2.247779, 4.146292], [1.964487, 0.289012, 13.336269], [2.365456, 3.24441, 12.148337], [0.686017, 1.244431, 11.241661], [3.844489, 4.251093, 10.229182], [2.253733, 2.248268, 9.243516], [0.660467, 0.266812, 8.272519], [3.819726, 3.253826, 7.260659], [2.201841, 1.290109, 6.284233], [2.33415, 4.278365, 5.330269], [3.145452, 8.216205, 14.52679], [4.823397, 6.222312, 15.438137], [4.819282, 9.238598, 16.426211], [3.256782, 7.218555, 17.443847], [1.685106, 5.242399, 18.425179], [4.842511, 8.2136, 0.927479], [3.257114, 6.252495, 2.008198], [3.22534, 9.228539, 2.870882], [5.119509, 7.349991, 4.111171], [3.54347, 5.277749, 13.334411], [3.940175, 8.209946, 12.144114], [2.261968, 6.220832, 11.238556], [5.419736, 9.238598, 10.243159], [3.831327, 7.211716, 9.236625], [2.254863, 5.242021, 8.258205], [5.396506, 8.2136, 7.294864], [3.847993, 6.230535, 6.232049], [3.673894, 9.134664, 5.54104], [4.716972, 3.244785, 14.521948], [6.402061, 1.247034, 15.408812], [6.394528, 4.251093, 16.440188], [4.83126, 2.252824, 17.413899], [3.261197, 0.26834, 18.392512], [6.419291, 3.253826, 0.961683], [4.870164, 1.30303, 1.842182], [4.736404, 4.255231, 2.902078], [6.756148, 2.247779, 4.07605], [5.119509, 0.276104, 13.334685], [5.522045, 3.244785, 12.147422], [3.836956, 1.247034, 11.260558], [6.997516, 4.251242, 10.22297], [5.407758, 2.252824, 9.255471], [3.813034, 0.267705, 8.315429], [6.990018, 3.255677, 7.247457], [5.368854, 1.30303, 6.380161], [5.502614, 4.255231, 5.320265], [6.298842, 8.209946, 14.525256], [7.977049, 6.220832, 15.430815], [7.976163, 9.236193, 16.41989], [6.40769, 7.211716, 17.432745], [4.83023, 5.24386, 18.41986], [8.043299, 8.185435, 0.893558], [6.391024, 6.230535, 1.990294], [6.565123, 9.134664, 2.681303], [8.288044, 7.229029, 4.113458], [6.695547, 5.277749, 13.334959], [7.093565, 8.216205, 12.142581], [5.41562, 6.222312, 11.231233], [8.567569, 9.235147, 10.234253], [6.982235, 7.218555, 9.225524], [5.408788, 5.24386, 8.24951], [8.539772, 8.217331, 7.255806], [6.981904, 6.252495, 6.214144], [7.013677, 9.228539, 5.351461], [7.873561, 3.24441, 14.521034], [0.0997, 1.244431, 15.427709], [0.094719, 4.24973, 16.442137], [7.985285, 2.248268, 17.425854], [6.425983, 0.267705, 18.353941], [0.111024, 3.24767, 0.975717], [8.037176, 1.290109, 1.938109], [7.904867, 4.278365, 2.892074], [0.392859, 2.186646, 4.111171], [8.27453, 0.289012, 13.333101], [8.672082, 3.243667, 12.139462], [6.990902, 1.244627, 11.247831], [0.690998, 4.24973, 10.227233], [8.553761, 2.246276, 9.229285], [6.977821, 0.26834, 8.276859], [0.674693, 3.24767, 7.246626], [8.526127, 1.264041, 6.242823], [8.657863, 4.254667, 5.308533], [-0.00408, 8.217789, 14.525871], [1.676026, 6.219932, 15.44049], [1.671449, 9.235147, 16.435117], [0.117508, 7.21461, 17.431807], [7.984154, 5.242021, 18.411165], [1.699245, 8.217331, 0.966536], [0.111298, 6.245981, 1.993287], [0.058308, 9.229374, 2.887024], [1.950974, 7.229029, 4.108884], [0.392859, 5.278384, 13.334685], [0.789798, 8.217789, 12.1435], [8.562991, 6.219932, 11.228881], [2.262855, 9.236193, 10.24948], [0.668209, 7.21461, 9.237564], [8.553912, 5.242399, 8.244191], [2.195718, 8.185435, 7.328785], [0.67442, 6.245981, 6.229055], [0.727409, 9.229374, 5.335318], [5.119509, 0.374574, 4.111171]]}}, {"cell": "Σ5(310) tilt boundary with one Si", "site": "in place of one Mo, 0.1 Å from site 3, 13 neighbours at 2.65–3.15 Å and the next at 4.09", "energy_from_the_grain_eV": -0.097, "k_mesh": [4, 3, 2], "energy_eV": -532150.7733521493, "stress_GPa": [[3.8636, -0.1541, -0.0133], [-0.1541, 2.5415, 0.087], [-0.0133, 0.087, 0.7467]], "total_site_moment_bohr_magnetons": 0.0, "start_made_by": "relaxation in the learned potential PET-OMat", "start_angstrom": {"symbols": ["Mo", "Mo", "Mo", "Mo", "Mo", "Mo", "Mo", "Mo", "Mo", "Mo", "Mo", "Mo", "Mo", "Mo", "Mo", "Mo", "Mo", "Mo", "Mo", "Mo", "Mo", "Mo", "Mo", "Mo", "Mo", "Mo", "Mo", "Mo", "Mo", "Mo", "Mo", "Mo", "Mo", "Mo", "Mo", "Mo", "Mo", "Mo", "Mo", "Mo", "Mo", "Mo", "Si", "Mo", "Mo", "Mo", "Mo", "Mo", "Mo", "Mo", "Mo", "Mo", "Mo", "Mo", "Mo", "Mo", "Mo", "Mo", "Mo", "Mo", "Mo", "Mo", "Mo", "Mo", "Mo", "Mo", "Mo", "Mo", "Mo", "Mo", "Mo", "Mo", "Mo", "Mo", "Mo", "Mo", "Mo", "Mo", "Mo", "Mo", "Mo", "Mo", "Mo", "Mo", "Mo", "Mo", "Mo", "Mo", "Mo", "Mo", "Mo", "Mo", "Mo", "Mo", "Mo", "Mo", "Mo", "Mo", "Mo", "Mo", "Mo", "Mo", "Mo", "Mo", "Mo", "Mo", "Mo", "Mo"], "cell": [[9.4533, 0.0, 0.0], [0.0, 9.964653, 0.0], [0.0, 0.0, 18.447028]], "positions": [[1.547936, 3.238027, 14.533961], [3.214801, 1.242834, 15.451], [3.211958, 4.254944, 16.460526], [1.638349, 2.247206, 17.460286], [0.058432, 0.268673, 18.437528], [3.2102, 3.245641, 0.982173], [1.659145, 1.264447, 1.994799], [1.552187, 4.248659, 2.911846], [3.566849, 2.150044, 4.113289], [1.967905, 0.283411, 13.341572], [2.39124, 3.229263, 12.140265], [0.719467, 1.235764, 11.218492], [3.877301, 4.242538, 10.211911], [2.298458, 2.235652, 9.207279], [0.72046, 0.256803, 8.233945], [3.880333, 3.227776, 7.225313], [2.298559, 1.258195, 6.218264], [2.409364, 4.2236, 5.288499], [3.120945, 8.218279, 14.53557], [4.789435, 6.224979, 15.454027], [4.787043, 9.236241, 16.462764], [3.213941, 7.226475, 17.466231], [1.639112, 5.248196, 18.441268], [4.777617, 8.240468, 0.995079], [3.227605, 6.240861, 2.013982], [3.126536, 9.254955, 2.911317], [5.106652, 7.194442, 4.098049], [3.545165, 5.263228, 13.337558], [3.965061, 8.213903, 12.140754], [2.296161, 6.21605, 11.219525], [5.451493, 9.227044, 10.212464], [3.872961, 7.217614, 9.211028], [2.29951, 5.234755, 8.228986], [5.451563, 8.213228, 7.233227], [3.872045, 6.235159, 6.225358], [3.953756, 9.211103, 5.316966], [4.702071, 3.231103, 14.553844], [6.365924, 1.242515, 15.454787], [6.362879, 4.25711, 16.456965], [4.789898, 2.235198, 17.496153], [3.205592, 0.26043, 18.431833], [6.380294, 3.261692, 0.974242], [4.789899, 1.312803, 1.92439], [4.717097, 4.205099, 2.897008], [6.712811, 2.244751, 4.11498], [5.118833, 0.285967, 13.338616], [5.541768, 3.231141, 12.142583], [3.871105, 1.235294, 11.218407], [7.027111, 4.243374, 10.2124], [5.449501, 2.236416, 9.205274], [3.872915, 0.255617, 8.231834], [7.027583, 3.234211, 7.225424], [5.444484, 1.25509, 6.208404], [5.547102, 4.255821, 5.301719], [6.271466, 8.220146, 14.535512], [7.939175, 6.226235, 15.459583], [7.939773, 9.235891, 16.467076], [6.365642, 7.231306, 17.466295], [4.788506, 5.263976, 18.441032], [7.92423, 8.233968, 1.004065], [6.37009, 6.263189, 2.011088], [6.217228, 9.281929, 2.934139], [8.257147, 7.2117, 4.099869], [6.69387, 5.266821, 13.336902], [7.115973, 8.214421, 12.140309], [5.44609, 6.218313, 11.220131], [8.601653, 9.227995, 10.210406], [7.024552, 7.21892, 9.210883], [5.449867, 5.237269, 8.234381], [8.600436, 8.214571, 7.227783], [7.024507, 6.246325, 6.224655], [7.107912, 9.234749, 5.294767], [7.848169, 3.238521, 14.534418], [0.063796, 1.24161, 15.454005], [0.061252, 4.255522, 16.461921], [7.942147, 2.246988, 17.461846], [6.363371, 0.265871, 18.442415], [0.066409, 3.244281, 0.988615], [7.927915, 1.276496, 2.001744], [7.859031, 4.261079, 2.908646], [0.401441, 2.217863, 4.113619], [8.267615, 0.284681, 13.340794], [8.693244, 3.231182, 12.139615], [7.020855, 1.237073, 11.21889], [0.725501, 4.243842, 10.211316], [8.599766, 2.238017, 9.207729], [7.023508, 0.258095, 8.231153], [0.729054, 3.232303, 7.227951], [8.597477, 1.262048, 6.220097], [8.699627, 4.249217, 5.301791], [-0.034214, 8.216356, 14.523222], [1.638666, 6.225561, 15.45749], [1.634449, 9.235141, 16.466283], [0.06355, 7.240089, 17.463205], [7.939784, 5.250357, 18.442038], [1.633381, 8.223502, 0.998114], [0.070038, 6.255828, 1.999987], [-0.037851, 9.246027, 2.91597], [1.964067, 7.204667, 4.104774], [0.392727, 5.26636, 13.337141], [0.814113, 8.212364, 12.138891], [8.597031, 6.21819, 11.219019], [2.300645, 9.226721, 10.212207], [0.721419, 7.2188, 9.209029], [8.601393, 5.238777, 8.231024], [2.294563, 8.210077, 7.235405], [0.724179, 6.241495, 6.224308], [0.811115, 9.231998, 5.304614]]}, "relaxed_by_dft_angstrom": {"symbols": ["Mo", "Mo", "Mo", "Mo", "Mo", "Mo", "Mo", "Mo", "Mo", "Mo", "Mo", "Mo", "Mo", "Mo", "Mo", "Mo", "Mo", "Mo", "Mo", "Mo", "Mo", "Mo", "Mo", "Mo", "Mo", "Mo", "Mo", "Mo", "Mo", "Mo", "Mo", "Mo", "Mo", "Mo", "Mo", "Mo", "Mo", "Mo", "Mo", "Mo", "Mo", "Mo", "Si", "Mo", "Mo", "Mo", "Mo", "Mo", "Mo", "Mo", "Mo", "Mo", "Mo", "Mo", "Mo", "Mo", "Mo", "Mo", "Mo", "Mo", "Mo", "Mo", "Mo", "Mo", "Mo", "Mo", "Mo", "Mo", "Mo", "Mo", "Mo", "Mo", "Mo", "Mo", "Mo", "Mo", "Mo", "Mo", "Mo", "Mo", "Mo", "Mo", "Mo", "Mo", "Mo", "Mo", "Mo", "Mo", "Mo", "Mo", "Mo", "Mo", "Mo", "Mo", "Mo", "Mo", "Mo", "Mo", "Mo", "Mo", "Mo", "Mo", "Mo", "Mo", "Mo", "Mo", "Mo", "Mo"], "cell": [[9.4533, 0.0, 0.0], [0.0, 9.964653, 0.0], [0.0, 0.0, 18.447028]], "positions": [[1.54626, 3.241022, 14.534918], [3.215089, 1.242685, 15.445939], [3.211446, 4.257004, 16.455662], [1.630338, 2.250182, 17.452029], [0.059971, 0.276359, 18.438588], [3.198071, 3.255869, 0.972359], [1.674203, 1.273732, 1.987029], [1.553431, 4.251165, 2.920605], [3.577912, 2.121979, 4.120219], [1.965028, 0.278707, 13.342385], [2.391733, 3.227658, 12.143241], [0.717296, 1.233768, 11.219218], [3.877711, 4.239738, 10.213759], [2.299592, 2.233741, 9.20839], [0.720224, 0.255743, 8.238116], [3.882185, 3.225724, 7.226119], [2.292525, 1.250473, 6.219542], [2.413273, 4.214831, 5.287718], [3.121327, 8.213149, 14.53461], [4.788309, 6.2228, 15.455942], [4.785383, 9.231099, 16.45656], [3.216332, 7.229757, 17.470208], [1.634902, 5.25382, 18.439174], [4.775946, 8.253952, 1.001078], [3.234524, 6.241003, 2.0227], [3.137753, 9.273934, 2.916295], [5.114987, 7.207692, 4.099482], [3.544706, 5.262629, 13.334601], [3.964721, 8.212835, 12.142537], [2.292351, 6.212277, 11.21773], [5.451795, 9.225193, 10.214195], [3.872065, 7.213621, 9.20996], [2.30004, 5.23225, 8.226455], [5.451328, 8.210794, 7.239378], [3.87213, 6.234891, 6.217341], [3.942972, 9.205486, 5.332298], [4.696834, 3.230358, 14.546754], [6.365667, 1.24468, 15.447127], [6.360021, 4.25904, 16.451739], [4.790478, 2.237942, 17.488501], [3.194959, 0.258927, 18.418349], [6.374503, 3.268652, 0.970552], [4.792023, 1.304709, 1.899979], [4.73612, 4.184235, 2.896279], [6.710658, 2.247133, 4.120286], [5.1151, 0.281319, 13.338054], [5.544561, 3.230586, 12.142725], [3.868965, 1.232937, 11.221012], [7.02822, 4.241389, 10.213755], [5.449192, 2.235648, 9.20445], [3.871301, 0.255565, 8.236696], [7.031424, 3.235658, 7.227111], [5.439159, 1.252262, 6.208554], [5.544565, 4.263067, 5.304287], [6.268409, 8.219105, 14.534002], [7.93671, 6.225939, 15.463483], [7.939211, 9.2342, 16.462899], [6.366748, 7.231439, 17.467532], [4.789384, 5.269976, 18.447056], [7.931919, 8.226242, 1.008017], [6.371095, 6.267741, 2.008183], [6.230271, 9.293211, 2.936848], [8.252004, 7.215914, 4.103346], [6.692399, 5.26866, 13.33378], [7.117754, 8.215434, 12.14404], [5.44282, 6.216266, 11.219276], [8.600709, 9.227342, 10.214304], [7.024978, 7.218842, 9.213216], [5.451377, 5.237074, 8.23416], [8.599018, 8.209943, 7.235195], [7.023344, 6.246939, 6.225439], [7.101026, 9.238414, 5.301468], [7.845424, 3.241316, 14.535542], [0.064433, 1.241902, 15.454601], [0.058844, 4.258293, 16.461977], [7.943001, 2.247538, 17.454873], [6.372252, 0.266509, 18.425593], [0.063867, 3.246045, 0.99173], [7.923, 1.27789, 1.99766], [7.862697, 4.264131, 2.91573], [0.40377, 2.212987, 4.110625], [8.26042, 0.289908, 13.346848], [8.693414, 3.230227, 12.141441], [7.019091, 1.234002, 11.217184], [0.726354, 4.242516, 10.213633], [8.599847, 2.237862, 9.210133], [7.023915, 0.258655, 8.233108], [0.733118, 3.230917, 7.228801], [8.592673, 1.264191, 6.225513], [8.714141, 4.245782, 5.296835], [-0.035083, 8.214852, 14.519607], [1.63744, 6.224959, 15.458758], [1.62892, 9.236028, 16.456854], [0.066391, 7.244808, 17.464345], [7.941781, 5.250991, 18.440444], [1.637, 8.222632, 1.003072], [0.074704, 6.25733, 2.001595], [-0.031011, 9.250348, 2.917607], [1.962769, 7.220194, 4.105147], [0.391546, 5.264826, 13.332857], [0.812551, 8.209807, 12.141924], [8.593259, 6.215747, 11.218306], [2.299921, 9.22449, 10.213503], [0.721455, 7.216679, 9.20905], [8.602575, 5.237438, 8.231399], [2.292999, 8.20832, 7.237239], [0.726803, 6.23794, 6.221226], [0.7987, 9.226399, 5.312531]]}}, {"cell": "clean Σ5(210) tilt boundary", "k_mesh": [4, 5, 2], "energy_eV": -417259.3642981963, "stress_GPa": [[2.1112, -0.0, -0.0], [-0.0, 2.8849, 0.6803], [-0.0, 0.6803, 0.0646]], "total_site_moment_bohr_magnetons": 0.0, "start_made_by": "relaxation in the learned potential PET-OMat", "start_angstrom": {"symbols": ["Mo", "Mo", "Mo", "Mo", "Mo", "Mo", "Mo", "Mo", "Mo", "Mo", "Mo", "Mo", "Mo", "Mo", "Mo", "Mo", "Mo", "Mo", "Mo", "Mo", "Mo", "Mo", "Mo", "Mo", "Mo", "Mo", "Mo", "Mo", "Mo", "Mo", "Mo", "Mo", "Mo", "Mo", "Mo", "Mo", "Mo", "Mo", "Mo", "Mo", "Mo", "Mo", "Mo", "Mo", "Mo", "Mo", "Mo", "Mo", "Mo", "Mo", "Mo", "Mo", "Mo", "Mo", "Mo", "Mo", "Mo", "Mo", "Mo", "Mo", "Mo", "Mo", "Mo", "Mo", "Mo", "Mo", "Mo", "Mo", "Mo", "Mo", "Mo", "Mo", "Mo", "Mo", "Mo", "Mo", "Mo", "Mo", "Mo", "Mo", "Mo", "Mo", "Mo", "Mo"], "cell": [[9.4533, 0.0, 0.0], [0.0, 7.046074, -0.0], [0.0, -3.053299, 20.233088]], "positions": [[2.997783, 3.640136, 15.778866], [1.420515, 1.489416, 16.31053], [2.972782, -0.55738, 17.06934], [1.408091, 4.330616, 17.81642], [2.986838, 2.212335, 18.487894], [1.411616, 0.116367, 19.184777], [2.984653, -1.9943, 19.892651], [1.409103, 5.977842, 0.371061], [2.987166, 3.867176, 1.078935], [1.411288, 1.771207, 1.775817], [2.983641, -0.347074, 2.447291], [1.397232, 4.540922, 3.194372], [2.996065, 2.494126, 3.953182], [1.422233, 0.343406, 4.484846], [1.345103, -1.209489, 15.034734], [1.476311, 3.193314, 13.77445], [9.368434, 0.974636, 13.608447], [1.586668, -1.137845, 12.573951], [9.403434, 3.758377, 11.776877], [1.529087, 1.619054, 11.233586], [9.423526, -0.430827, 10.546249], [1.545776, 4.414369, 9.717463], [9.406837, 2.364488, 9.030125], [1.525684, 0.225165, 8.486834], [0.011118, 5.121387, 7.689761], [1.490684, 3.008906, 6.655264], [9.354061, 0.790228, 6.489261], [2.920653, 5.193031, 5.228978], [6.148883, 3.640136, 15.778866], [4.571615, 1.489416, 16.31053], [6.123882, -0.55738, 17.06934], [4.559191, 4.330616, 17.81642], [6.137938, 2.212335, 18.487894], [4.562716, 0.116367, 19.184777], [6.135753, -1.9943, 19.892651], [4.560203, 5.977842, 0.371061], [6.138266, 3.867176, 1.078935], [4.562388, 1.771207, 1.775817], [6.134741, -0.347074, 2.447291], [4.548332, 4.540922, 3.194372], [6.147165, 2.494126, 3.953182], [4.573333, 0.343406, 4.484846], [4.496203, -1.209489, 15.034734], [4.627411, 3.193314, 13.77445], [3.066234, 0.974636, 13.608447], [4.737768, -1.137845, 12.573951], [3.101234, 3.758377, 11.776877], [4.680187, 1.619054, 11.233586], [3.121326, -0.430827, 10.546249], [4.696876, 4.414369, 9.717463], [3.104637, 2.364488, 9.030125], [4.676784, 0.225165, 8.486834], [3.162218, 5.121387, 7.689761], [4.641784, 3.008906, 6.655264], [3.051861, 0.790228, 6.489261], [6.071753, 5.193031, 5.228978], [9.299983, 3.640136, 15.778866], [7.722715, 1.489416, 16.31053], [9.274982, -0.55738, 17.06934], [7.710291, 4.330616, 17.81642], [9.289038, 2.212335, 18.487894], [7.713816, 0.116367, 19.184777], [9.286853, -1.9943, 19.892651], [7.711303, 5.977842, 0.371061], [9.289366, 3.867176, 1.078935], [7.713488, 1.771207, 1.775817], [9.285841, -0.347074, 2.447291], [7.699432, 4.540922, 3.194372], [9.298265, 2.494126, 3.953182], [7.724433, 0.343406, 4.484846], [7.647303, -1.209489, 15.034734], [7.778511, 3.193314, 13.77445], [6.217334, 0.974636, 13.608447], [7.888868, -1.137845, 12.573951], [6.252334, 3.758377, 11.776877], [7.831287, 1.619054, 11.233586], [6.272426, -0.430827, 10.546249], [7.847976, 4.414369, 9.717463], [6.255737, 2.364488, 9.030125], [7.827884, 0.225165, 8.486834], [6.313318, 5.121387, 7.689761], [7.792884, 3.008906, 6.655264], [6.202961, 0.790228, 6.489261], [9.222853, 5.193031, 5.228978]]}, "relaxed_by_dft_angstrom": {"symbols": ["Mo", "Mo", "Mo", "Mo", "Mo", "Mo", "Mo", "Mo", "Mo", "Mo", "Mo", "Mo", "Mo", "Mo", "Mo", "Mo", "Mo", "Mo", "Mo", "Mo", "Mo", "Mo", "Mo", "Mo", "Mo", "Mo", "Mo", "Mo", "Mo", "Mo", "Mo", "Mo", "Mo", "Mo", "Mo", "Mo", "Mo", "Mo", "Mo", "Mo", "Mo", "Mo", "Mo", "Mo", "Mo", "Mo", "Mo", "Mo", "Mo", "Mo", "Mo", "Mo", "Mo", "Mo", "Mo", "Mo", "Mo", "Mo", "Mo", "Mo", "Mo", "Mo", "Mo", "Mo", "Mo", "Mo", "Mo", "Mo", "Mo", "Mo", "Mo", "Mo", "Mo", "Mo", "Mo", "Mo", "Mo", "Mo", "Mo", "Mo", "Mo", "Mo", "Mo", "Mo"], "cell": [[9.4533, 0.0, 0.0], [0.0, 7.046074, 0.0], [0.0, -3.053299, 20.233088]], "positions": [[2.954539, 3.603822, 15.80185], [1.395892, 1.450351, 16.31299], [2.915157, -0.58458, 17.067866], [1.364966, 4.325785, 17.814678], [2.950247, 2.198098, 18.488725], [1.375812, 0.106427, 19.184645], [2.944017, -1.994581, 19.902513], [1.368467, 5.978123, 0.361198], [2.951362, 3.877115, 1.079066], [1.374697, 1.785444, 1.774987], [2.940516, -0.342243, 2.449033], [1.339607, 4.568123, 3.195846], [2.971442, 2.533191, 3.950722], [1.378989, 0.37972, 4.461862], [1.226199, -1.214053, 15.004457], [1.498674, 3.257589, 13.785637], [9.393061, 1.011698, 13.588055], [1.709827, -1.13447, 12.574357], [9.481789, 3.753177, 11.771745], [1.596245, 1.622353, 11.228971], [9.508416, -0.436899, 10.548384], [1.630666, 4.420441, 9.715327], [9.473995, 2.361189, 9.034741], [1.604039, 0.230365, 8.491966], [0.134277, 5.118012, 7.689355], [1.515311, 2.971844, 6.675657], [9.376424, 0.725953, 6.478075], [2.801749, 5.197595, 5.259254], [6.105639, 3.603822, 15.80185], [4.546992, 1.450351, 16.31299], [6.066257, -0.58458, 17.067866], [4.516066, 4.325785, 17.814678], [6.101347, 2.198098, 18.488725], [4.526912, 0.106427, 19.184645], [6.095117, -1.994581, 19.902513], [4.519567, 5.978123, 0.361198], [6.102462, 3.877115, 1.079066], [4.525797, 1.785444, 1.774987], [6.091616, -0.342243, 2.449033], [4.490707, 4.568123, 3.195846], [6.122542, 2.533191, 3.950722], [4.530089, 0.37972, 4.461862], [4.377299, -1.214053, 15.004457], [4.649774, 3.257589, 13.785637], [3.090861, 1.011698, 13.588055], [4.860927, -1.13447, 12.574357], [3.179589, 3.753177, 11.771745], [4.747345, 1.622353, 11.228971], [3.206216, -0.436899, 10.548384], [4.781766, 4.420441, 9.715327], [3.171795, 2.361189, 9.034741], [4.755139, 0.230365, 8.491966], [3.285377, 5.118012, 7.689355], [4.666411, 2.971844, 6.675657], [3.074224, 0.725953, 6.478075], [5.952849, 5.197595, 5.259254], [9.256739, 3.603822, 15.80185], [7.698092, 1.450351, 16.31299], [9.217357, -0.58458, 17.067866], [7.667166, 4.325785, 17.814678], [9.252447, 2.198098, 18.488725], [7.678012, 0.106427, 19.184645], [9.246217, -1.994581, 19.902513], [7.670667, 5.978123, 0.361198], [9.253562, 3.877115, 1.079066], [7.676897, 1.785444, 1.774987], [9.242716, -0.342243, 2.449033], [7.641807, 4.568123, 3.195846], [9.273642, 2.533191, 3.950722], [7.681189, 0.37972, 4.461862], [7.528399, -1.214053, 15.004457], [7.800874, 3.257589, 13.785637], [6.241961, 1.011698, 13.588055], [8.012027, -1.13447, 12.574357], [6.330689, 3.753177, 11.771745], [7.898445, 1.622353, 11.228971], [6.357316, -0.436899, 10.548384], [7.932866, 4.420441, 9.715327], [6.322895, 2.361189, 9.034741], [7.906239, 0.230365, 8.491966], [6.436477, 5.118012, 7.689355], [7.817511, 2.971844, 6.675657], [6.225324, 0.725953, 6.478075], [9.103949, 5.197595, 5.259254]]}}, {"cell": "Σ5(210) tilt boundary with one Si", "site": "interstitial, 10 neighbours at 2.44–3.00 Å and the next at 3.94", "energy_from_the_grain_eV": -1.487, "k_mesh": [4, 5, 2], "energy_eV": -417900.30609433126, "stress_GPa": [[-0.2598, -0.0811, 0.9826], [-0.0811, 1.4191, 0.685], [0.9826, 0.685, -2.9081]], "total_site_moment_bohr_magnetons": 0.0, "start_made_by": "relaxation in the learned potential PET-OMat", "start_angstrom": {"symbols": ["Mo", "Mo", "Mo", "Mo", "Mo", "Mo", "Mo", "Mo", "Mo", "Mo", "Mo", "Mo", "Mo", "Mo", "Mo", "Mo", "Mo", "Mo", "Mo", "Mo", "Mo", "Mo", "Mo", "Mo", "Mo", "Mo", "Mo", "Mo", "Mo", "Mo", "Mo", "Mo", "Mo", "Mo", "Mo", "Mo", "Mo", "Mo", "Mo", "Mo", "Mo", "Mo", "Mo", "Mo", "Mo", "Mo", "Mo", "Mo", "Mo", "Mo", "Mo", "Mo", "Mo", "Mo", "Mo", "Mo", "Mo", "Mo", "Mo", "Mo", "Mo", "Mo", "Mo", "Mo", "Mo", "Mo", "Mo", "Mo", "Mo", "Mo", "Mo", "Mo", "Mo", "Mo", "Mo", "Mo", "Mo", "Mo", "Mo", "Mo", "Mo", "Mo", "Mo", "Mo", "Si"], "cell": [[9.4533, 0.0, 0.0], [0.0, 7.046074, 0.0], [0.0, -3.053299, 20.233088]], "positions": [[2.989144, 3.692693, 15.791774], [1.43177, 1.53222, 16.330084], [2.974763, -0.494755, 17.050625], [1.409889, 4.420597, 17.793935], [2.995823, 2.298858, 18.469192], [1.4136, 0.201671, 19.15383], [2.991764, -1.889376, 19.870402], [1.410872, 6.095627, 0.300173], [2.996614, 3.969939, 1.005608], [1.415159, 1.897341, 1.733373], [2.989271, -0.225025, 2.389812], [1.417473, 4.700738, 3.003285], [3.00782, 2.668129, 3.954519], [1.439229, 0.52979, 4.3988], [1.335967, -1.183584, 15.001358], [1.49322, 3.178559, 13.813334], [9.368501, 0.949774, 13.978578], [1.585225, -1.25726, 12.564095], [9.423841, 3.611018, 11.817503], [1.525306, 1.492051, 11.272546], [9.424471, -0.546992, 10.596473], [1.552586, 4.283855, 9.779987], [9.390253, 2.236217, 9.073801], [1.535498, 0.103514, 8.501915], [0.019427, 5.011441, 7.867797], [1.493198, 2.870312, 6.811602], [9.344121, 0.714397, 6.477975], [2.91342, 5.15125, 5.217658], [6.141395, 3.694731, 15.786526], [4.583871, 1.53222, 16.330084], [6.127114, -0.496094, 17.05587], [4.568654, 4.420597, 17.793935], [6.150487, 2.29689, 18.483745], [4.579628, 0.201671, 19.15383], [6.146772, -1.891825, 19.88988], [4.572656, 6.095627, 0.300173], [6.171724, 3.975803, 1.059884], [4.576487, 1.897341, 1.733373], [6.136018, -0.252808, 2.431559], [4.532054, 4.700738, 3.003285], [6.157538, 2.665909, 3.956949], [4.53906, 0.52979, 4.3988], [4.490873, -1.183584, 15.001358], [4.616361, 3.178559, 13.813334], [3.057086, 0.891747, 13.526041], [4.726004, -1.25726, 12.564095], [3.110778, 3.624156, 11.802159], [4.673803, 1.492051, 11.272546], [3.117311, -0.563762, 10.557239], [4.682037, 4.283855, 9.779987], [3.099554, 2.217152, 9.060959], [4.686059, 0.103514, 8.501915], [3.155614, 4.995628, 7.7057], [4.620974, 2.870312, 6.811602], [3.05479, 0.534774, 6.468683], [5.449127, 5.171794, 5.323899], [9.290193, 3.694731, 15.786526], [7.73447, 1.537302, 16.341085], [9.275712, -0.496094, 17.05587], [7.715921, 4.415775, 17.805735], [9.294459, 2.29689, 18.483745], [7.723264, 0.204831, 19.171925], [9.290057, -1.891825, 19.88988], [7.718414, 6.083514, 0.371402], [9.274805, 3.975803, 1.059884], [7.722473, 1.912274, 1.770094], [9.295824, -0.252808, 2.431559], [7.701413, 4.69501, 3.362971], [9.311402, 2.665909, 3.956949], [7.715794, 0.481162, 4.359851], [7.64007, -1.171325, 14.986221], [7.78144, 3.201567, 13.817754], [6.198971, 0.949774, 13.978578], [7.882264, -1.260973, 12.562308], [6.251016, 3.611018, 11.817503], [7.826204, 1.487595, 11.302894], [6.263452, -0.546992, 10.596473], [7.843961, 4.286628, 9.813693], [6.262155, 2.236217, 9.073801], [7.837428, 0.132286, 8.550928], [6.291802, 5.011441, 7.867797], [7.783736, 3.068116, 6.311487], [6.21876, 0.714397, 6.477975], [9.831013, 5.171794, 5.323899], [7.759061, -1.268595, 6.160749]]}, "relaxed_by_dft_angstrom": {"symbols": ["Mo", "Mo", "Mo", "Mo", "Mo", "Mo", "Mo", "Mo", "Mo", "Mo", "Mo", "Mo", "Mo", "Mo", "Mo", "Mo", "Mo", "Mo", "Mo", "Mo", "Mo", "Mo", "Mo", "Mo", "Mo", "Mo", "Mo", "Mo", "Mo", "Mo", "Mo", "Mo", "Mo", "Mo", "Mo", "Mo", "Mo", "Mo", "Mo", "Mo", "Mo", "Mo", "Mo", "Mo", "Mo", "Mo", "Mo", "Mo", "Mo", "Mo", "Mo", "Mo", "Mo", "Mo", "Mo", "Mo", "Mo", "Mo", "Mo", "Mo", "Mo", "Mo", "Mo", "Mo", "Mo", "Mo", "Mo", "Mo", "Mo", "Mo", "Mo", "Mo", "Mo", "Mo", "Mo", "Mo", "Mo", "Mo", "Mo", "Mo", "Mo", "Mo", "Mo", "Mo", "Si"], "cell": [[9.4533, 0.0, 0.0], [0.0, 7.046074, 0.0], [0.0, -3.053299, 20.233088]], "positions": [[2.949457, 3.722963, 15.76635], [1.384666, 1.572578, 16.332794], [2.945098, -0.468179, 17.041231], [1.385994, 4.432613, 17.79182], [2.976497, 2.318463, 18.462352], [1.399601, 0.218442, 19.153949], [2.988088, -1.876007, 19.859356], [1.413566, 6.10621, 0.303501], [3.001927, 3.977067, 1.003734], [1.425803, 1.894556, 1.738818], [3.015481, -0.215627, 2.383797], [1.458871, 4.68191, 2.985371], [3.020798, 2.653297, 3.947981], [1.476991, 0.49507, 4.42293], [1.277282, -1.168978, 15.03312], [1.455989, 3.135218, 13.797203], [9.345665, 0.932207, 14.016555], [1.649467, -1.277414, 12.576056], [9.423395, 3.587248, 11.809391], [1.526939, 1.456559, 11.269486], [9.449419, -0.569956, 10.598169], [1.538933, 4.268913, 9.783018], [9.395252, 2.217219, 9.082999], [1.506269, 0.076346, 8.493269], [-0.051538, 5.006438, 7.858463], [1.49048, 2.894906, 6.830562], [9.351025, 0.770645, 6.482123], [3.035254, 5.209979, 5.186164], [6.106152, 3.736914, 15.766937], [4.550502, 1.578277, 16.331405], [6.102729, -0.47238, 17.052714], [4.542412, 4.432721, 17.788312], [6.130877, 2.318964, 18.477294], [4.568719, 0.217429, 19.153896], [6.140459, -1.88341, 19.883843], [4.56941, 6.106721, 0.305506], [6.168935, 3.978181, 1.054271], [4.581582, 1.896509, 1.740693], [6.159347, -0.25252, 2.42912], [4.576034, 4.681794, 3.001399], [6.168364, 2.637941, 3.948609], [4.590142, 0.50559, 4.421257], [4.420503, -1.165335, 15.022533], [4.594563, 3.162401, 13.794122], [3.042359, 0.859212, 13.535618], [4.81731, -1.284335, 12.601542], [3.110933, 3.611011, 11.796304], [4.666739, 1.456561, 11.281207], [3.133389, -0.581172, 10.562311], [4.668509, 4.268203, 9.797502], [3.096701, 2.203903, 9.078045], [4.667429, 0.080914, 8.497543], [3.100552, 5.000416, 7.708314], [4.648255, 2.896513, 6.836614], [3.067006, 0.629891, 6.478961], [5.569167, 5.161082, 5.287521], [9.254674, 3.735578, 15.767363], [7.694622, 1.579314, 16.341031], [9.244546, -0.470225, 17.055943], [7.690841, 4.426072, 17.805411], [9.27244, 2.32015, 18.478686], [7.709584, 0.219241, 19.17918], [9.287331, -1.883915, 19.884125], [7.718783, 6.089567, 0.379522], [9.278484, 3.978441, 1.054681], [7.728506, 1.912302, 1.77514], [9.323623, -0.252386, 2.427304], [7.746069, 4.663534, 3.371648], [9.33877, 2.628744, 3.945757], [7.755804, 0.44754, 4.379487], [7.580223, -1.160077, 15.009544], [7.75326, 3.173888, 13.806885], [6.167298, 0.943999, 14.009318], [7.955855, -1.283439, 12.58052], [6.259094, 3.580065, 11.806285], [7.825106, 1.461006, 11.287994], [6.275374, -0.570363, 10.609046], [7.832684, 4.26455, 9.792579], [6.252313, 2.212881, 9.08383], [7.811729, 0.105466, 8.537312], [6.218618, 5.002972, 7.873226], [7.788405, 3.094623, 6.280298], [6.231669, 0.771174, 6.487068], [9.969508, 5.133703, 5.266427], [7.786625, -1.271143, 6.157416]]}}, {"cell": "Σ5(210) tilt boundary with one Si", "site": "in place of one Mo, 0.2 Å from site 1, 12 neighbours at 2.50–3.22 Å and the next at 4.21", "energy_from_the_grain_eV": -1.027, "k_mesh": [4, 5, 2], "energy_eV": -412932.34038990486, "stress_GPa": [[2.2808, 0.0523, -0.1036], [0.0523, 3.395, 0.2601], [-0.1036, 0.2601, 1.4669]], "total_site_moment_bohr_magnetons": 0.0, "start_made_by": "relaxation in the learned potential PET-OMat", "start_angstrom": {"symbols": ["Mo", "Mo", "Mo", "Mo", "Mo", "Mo", "Mo", "Mo", "Mo", "Mo", "Mo", "Mo", "Mo", "Mo", "Mo", "Mo", "Mo", "Mo", "Mo", "Mo", "Mo", "Mo", "Mo", "Mo", "Mo", "Mo", "Si", "Mo", "Mo", "Mo", "Mo", "Mo", "Mo", "Mo", "Mo", "Mo", "Mo", "Mo", "Mo", "Mo", "Mo", "Mo", "Mo", "Mo", "Mo", "Mo", "Mo", "Mo", "Mo", "Mo", "Mo", "Mo", "Mo", "Mo", "Mo", "Mo", "Mo", "Mo", "Mo", "Mo", "Mo", "Mo", "Mo", "Mo", "Mo", "Mo", "Mo", "Mo", "Mo", "Mo", "Mo", "Mo", "Mo", "Mo", "Mo", "Mo", "Mo", "Mo", "Mo", "Mo", "Mo", "Mo", "Mo", "Mo"], "cell": [[9.4533, 0.0, 0.0], [0.0, 7.046074, 0.0], [0.0, -3.053299, 20.233088]], "positions": [[2.948269, 3.569309, 15.821566], [1.389677, 1.414766, 16.31874], [2.89662, -0.628611, 17.09503], [1.351462, 4.286247, 17.836874], [2.93664, 2.155211, 18.507569], [1.360194, 0.063939, 19.210516], [2.925363, -2.041669, 19.931891], [1.347579, 5.93116, 0.395681], [2.929866, 3.833463, 1.101791], [1.356406, 1.733035, 1.814716], [2.911554, -0.391409, 2.478146], [1.310993, 4.527578, 3.24909], [2.941148, 2.48498, 3.961216], [1.356165, 0.337499, 4.547651], [1.195013, -1.213166, 14.999182], [1.512917, 3.293959, 13.783933], [9.416918, 1.043683, 13.547778], [1.741798, -1.091065, 12.568296], [9.512588, 3.786247, 11.739294], [1.624815, 1.66994, 11.204883], [9.543372, -0.372032, 10.514758], [1.66838, 4.477454, 9.703205], [9.502723, 2.423007, 8.92581], [1.634605, 0.317607, 8.453893], [0.217864, 5.215522, 7.708216], [1.523918, 3.004309, 6.516448], [9.37475, 0.867329, 6.483086], [2.768764, 5.183095, 5.2873], [6.104251, 3.570211, 15.821555], [4.54228, 1.414488, 16.316906], [6.052449, -0.628517, 17.092914], [4.504323, 4.286525, 17.830018], [6.09, 2.154742, 18.506167], [4.513572, 0.063433, 19.201794], [6.080565, -2.042459, 19.928367], [4.500518, 5.927038, 0.374101], [6.086361, 3.833685, 1.099391], [4.505507, 1.736182, 1.787724], [6.077335, -0.391003, 2.475548], [4.464105, 4.518444, 3.213338], [6.104925, 2.48832, 3.951265], [4.510989, 0.327502, 4.463117], [4.345122, -1.214498, 15.004983], [4.66814, 3.290292, 13.790067], [3.112232, 1.043256, 13.562679], [4.90882, -1.092603, 12.592449], [3.208734, 3.799882, 11.772672], [4.780664, 1.664397, 11.232886], [3.237404, -0.390954, 10.539214], [4.828654, 4.468142, 9.724675], [3.200215, 2.418083, 9.027805], [4.788517, 0.276484, 8.515569], [3.340278, 5.175405, 7.716849], [4.670609, 3.056959, 6.747889], [3.153987, 0.778889, 6.487168], [5.905283, 5.180812, 5.275617], [9.253183, 3.570351, 15.823662], [7.695012, 1.414704, 16.319275], [9.200832, -0.629092, 17.091583], [7.656891, 4.28693, 17.835541], [9.239997, 2.151457, 18.514705], [7.666772, 0.063941, 19.20909], [9.230628, -2.04231, 19.934131], [7.656883, 5.931697, 0.392672], [9.235456, 3.825949, 1.135287], [7.658086, 1.734904, 1.806708], [9.223555, -0.372741, 2.507242], [7.621404, 4.525292, 3.244789], [9.25616, 2.482638, 4.037876], [7.662752, 0.348551, 4.52144], [7.493331, -1.213439, 14.994933], [7.825763, 3.290358, 13.783664], [6.270603, 1.044082, 13.564046], [8.062027, -1.094076, 12.562242], [6.366142, 3.795443, 11.770318], [7.933968, 1.668187, 11.198727], [6.400605, -0.393616, 10.537063], [7.980301, 4.480276, 9.696549], [6.366817, 2.415217, 9.018205], [7.939147, 0.301463, 8.435047], [6.504303, 5.178896, 7.69291], [7.794007, 3.01768, 6.388428], [6.158317, 0.779704, 6.474742], [9.042056, 5.217467, 5.307569]]}, "relaxed_by_dft_angstrom": {"symbols": ["Mo", "Mo", "Mo", "Mo", "Mo", "Mo", "Mo", "Mo", "Mo", "Mo", "Mo", "Mo", "Mo", "Mo", "Mo", "Mo", "Mo", "Mo", "Mo", "Mo", "Mo", "Mo", "Mo", "Mo", "Mo", "Mo", "Si", "Mo", "Mo", "Mo", "Mo", "Mo", "Mo", "Mo", "Mo", "Mo", "Mo", "Mo", "Mo", "Mo", "Mo", "Mo", "Mo", "Mo", "Mo", "Mo", "Mo", "Mo", "Mo", "Mo", "Mo", "Mo", "Mo", "Mo", "Mo", "Mo", "Mo", "Mo", "Mo", "Mo", "Mo", "Mo", "Mo", "Mo", "Mo", "Mo", "Mo", "Mo", "Mo", "Mo", "Mo", "Mo", "Mo", "Mo", "Mo", "Mo", "Mo", "Mo", "Mo", "Mo", "Mo", "Mo", "Mo", "Mo"], "cell": [[9.4533, 0.0, 0.0], [0.0, 7.046074, 0.0], [0.0, -3.053299, 20.233088]], "positions": [[2.955261, 3.55818, 15.825891], [1.391584, 1.40484, 16.316243], [2.897663, -0.632629, 17.09426], [1.352625, 4.279472, 17.839325], [2.936777, 2.145793, 18.511301], [1.359737, 0.055558, 19.210556], [2.923612, -2.051402, 19.926508], [1.3502, 5.922997, 0.398131], [2.926703, 3.818499, 1.102102], [1.354389, 1.718806, 1.816999], [2.92322, -0.402108, 2.472048], [1.324509, 4.50439, 3.25222], [2.940334, 2.455088, 3.952422], [1.369717, 0.303358, 4.55585], [1.202263, -1.233414, 14.997966], [1.522326, 3.283102, 13.786199], [9.413564, 1.047711, 13.53293], [1.71474, -1.075304, 12.559083], [9.509439, 3.803504, 11.742874], [1.623685, 1.689644, 11.200548], [9.530873, -0.35931, 10.519201], [1.670014, 4.485023, 9.696315], [9.498455, 2.439312, 8.91566], [1.621703, 0.327112, 8.462846], [0.194949, 5.249309, 7.692902], [1.527208, 3.051323, 6.510419], [9.376332, 0.959939, 6.4938], [2.810488, 5.163641, 5.271525], [6.111648, 3.561908, 15.825717], [4.546929, 1.404553, 16.316306], [6.053571, -0.633218, 17.093294], [4.505913, 4.279197, 17.833531], [6.089188, 2.147456, 18.509625], [4.512779, 0.055802, 19.198864], [6.079218, -2.052602, 19.928987], [4.50238, 5.919048, 0.381863], [6.083956, 3.822593, 1.10384], [4.50564, 1.726781, 1.792638], [6.080866, -0.400277, 2.482802], [4.480539, 4.503902, 3.221043], [6.098394, 2.465396, 3.956382], [4.515048, 0.312751, 4.484391], [4.356287, -1.236831, 15.003674], [4.679494, 3.27752, 13.793671], [3.108812, 1.037366, 13.550237], [4.882095, -1.079124, 12.58571], [3.204765, 3.823976, 11.779621], [4.779667, 1.688111, 11.228759], [3.230919, -0.375015, 10.540207], [4.822218, 4.48225, 9.722392], [3.198361, 2.441158, 9.030947], [4.774844, 0.299785, 8.512547], [3.340764, 5.203621, 7.709948], [4.669821, 3.07179, 6.698281], [3.125019, 0.795897, 6.500253], [5.923753, 5.181403, 5.274973], [9.260417, 3.562645, 15.827745], [7.698853, 1.407519, 16.321274], [9.201766, -0.63353, 17.091968], [7.658641, 4.279864, 17.841156], [9.238099, 2.144522, 18.520129], [7.665485, 0.054692, 19.211817], [9.229331, -2.050634, 19.931661], [7.657851, 5.920995, 0.399359], [9.232507, 3.81193, 1.138292], [7.657657, 1.721871, 1.8146], [9.231623, -0.385181, 2.501254], [7.635946, 4.503889, 3.251076], [9.251123, 2.442594, 4.058568], [7.674674, 0.314266, 4.532739], [7.509328, -1.234487, 15.000285], [7.838534, 3.278195, 13.787838], [6.270449, 1.043402, 13.551468], [8.031165, -1.081015, 12.554935], [6.367546, 3.818077, 11.776969], [7.93254, 1.687277, 11.193366], [6.384714, -0.374656, 10.542778], [7.972112, 4.489667, 9.687517], [6.354894, 2.428188, 9.02344], [7.929301, 0.318031, 8.432075], [6.476461, 5.192151, 7.699442], [7.78071, 3.057423, 6.359237], [6.165198, 0.788237, 6.490683], [9.089014, 5.230876, 5.299432]]}}, {"cell": "Σ5(210) tilt boundary with one Si", "site": "in place of one Mo, 0.2 Å from site 3, 12 neighbours at 2.52–3.44 Å and the next at 3.91", "energy_from_the_grain_eV": -0.606, "k_mesh": [4, 5, 2], "energy_eV": -412931.9436638251, "stress_GPa": [[2.5174, -0.0031, 0.3664], [-0.0031, 3.5382, 0.7718], [0.3664, 0.7718, 0.2898]], "total_site_moment_bohr_magnetons": 0.0, "start_made_by": "relaxation in the learned potential PET-OMat", "start_angstrom": {"symbols": ["Mo", "Mo", "Mo", "Mo", "Mo", "Mo", "Mo", "Mo", "Mo", "Mo", "Mo", "Mo", "Mo", "Mo", "Mo", "Mo", "Mo", "Mo", "Mo", "Mo", "Mo", "Mo", "Mo", "Mo", "Mo", "Mo", "Mo", "Mo", "Mo", "Mo", "Mo", "Mo", "Mo", "Mo", "Mo", "Mo", "Mo", "Mo", "Mo", "Mo", "Mo", "Mo", "Mo", "Mo", "Mo", "Mo", "Mo", "Mo", "Mo", "Mo", "Mo", "Mo", "Mo", "Mo", "Mo", "Si", "Mo", "Mo", "Mo", "Mo", "Mo", "Mo", "Mo", "Mo", "Mo", "Mo", "Mo", "Mo", "Mo", "Mo", "Mo", "Mo", "Mo", "Mo", "Mo", "Mo", "Mo", "Mo", "Mo", "Mo", "Mo", "Mo", "Mo", "Mo"], "cell": [[9.4533, 0.0, 0.0], [0.0, 7.046074, 0.0], [0.0, -3.053299, 20.233088]], "positions": [[2.957791, 3.602243, 15.814719], [1.398634, 1.447795, 16.320756], [2.918008, -0.586867, 17.083858], [1.368609, 4.323345, 17.825683], [2.955177, 2.196959, 18.506516], [1.381215, 0.106641, 19.190532], [2.947719, -1.992528, 19.91968], [1.373302, 5.98161, 0.377374], [2.956875, 3.878646, 1.101077], [1.379531, 1.794291, 1.791152], [2.940137, -0.346232, 2.466415], [1.339113, 4.581107, 3.209055], [2.973418, 2.532242, 3.95986], [1.373767, 0.391902, 4.477836], [1.228121, -1.214313, 15.011592], [1.502056, 3.256139, 13.791239], [9.398827, 1.008807, 13.587061], [1.714062, -1.135666, 12.58284], [9.487556, 3.74841, 11.776431], [1.599175, 1.618612, 11.232577], [9.513577, -0.442272, 10.541668], [1.636179, 4.41575, 9.724001], [9.474656, 2.356379, 9.033588], [1.612138, 0.227499, 8.484702], [0.153842, 5.11365, 7.690436], [1.517346, 2.978192, 6.718938], [9.371321, 0.729552, 6.488028], [2.708667, 5.215698, 5.307283], [6.107733, 3.602241, 15.813139], [4.549313, 1.448673, 16.327134], [6.067975, -0.588464, 17.083938], [4.518779, 4.325303, 17.830907], [6.10298, 2.197227, 18.504514], [4.530984, 0.106672, 19.205834], [6.096543, -1.997032, 19.930096], [4.519949, 5.976874, 0.384849], [6.100253, 3.884969, 1.103015], [4.526395, 1.795773, 1.804763], [6.091275, -0.334756, 2.47491], [4.504619, 4.578538, 3.278465], [6.119991, 2.555126, 3.988652], [4.535617, 0.32906, 4.470511], [4.376426, -1.210401, 15.011085], [4.65462, 3.257838, 13.794159], [3.097135, 1.011162, 13.59282], [4.870019, -1.139808, 12.579553], [3.182678, 3.748821, 11.779823], [4.75394, 1.621441, 11.233301], [3.211584, -0.435248, 10.558076], [4.792344, 4.416841, 9.7232], [3.182307, 2.36327, 9.029684], [4.758845, 0.235972, 8.501849], [3.29919, 5.123996, 7.727655], [4.667104, 3.07106, 6.315499], [3.103724, 0.761249, 6.482397], [6.05172, 5.204961, 5.235676], [9.258393, 3.602478, 15.812845], [7.699643, 1.448398, 16.323469], [9.218997, -0.586469, 17.079503], [7.668175, 4.326786, 17.8257], [9.25531, 2.198323, 18.50195], [7.679386, 0.108504, 19.195094], [9.247639, -1.989087, 19.915976], [7.673889, 5.980612, 0.367747], [9.260136, 3.879122, 1.087355], [7.68325, 1.796, 1.782906], [9.246051, -0.337388, 2.447994], [7.642129, 4.581655, 3.188512], [9.271226, 2.52866, 3.956188], [7.677568, 0.385962, 4.458885], [7.525608, -1.212381, 15.007283], [7.806087, 3.257481, 13.791388], [6.248536, 1.012686, 13.586478], [8.019025, -1.137083, 12.574171], [6.338559, 3.743999, 11.770856], [7.902128, 1.61994, 11.22654], [6.364204, -0.44384, 10.550817], [7.931069, 4.416667, 9.708266], [6.323045, 2.352845, 9.005143], [7.903759, 0.219794, 8.488824], [6.4089, 5.124921, 7.712089], [7.800337, 2.965256, 6.70341], [6.205866, 0.629211, 6.454562], [9.067451, 5.202461, 5.253283]]}, "relaxed_by_dft_angstrom": {"symbols": ["Mo", "Mo", "Mo", "Mo", "Mo", "Mo", "Mo", "Mo", "Mo", "Mo", "Mo", "Mo", "Mo", "Mo", "Mo", "Mo", "Mo", "Mo", "Mo", "Mo", "Mo", "Mo", "Mo", "Mo", "Mo", "Mo", "Mo", "Mo", "Mo", "Mo", "Mo", "Mo", "Mo", "Mo", "Mo", "Mo", "Mo", "Mo", "Mo", "Mo", "Mo", "Mo", "Mo", "Mo", "Mo", "Mo", "Mo", "Mo", "Mo", "Mo", "Mo", "Mo", "Mo", "Mo", "Mo", "Si", "Mo", "Mo", "Mo", "Mo", "Mo", "Mo", "Mo", "Mo", "Mo", "Mo", "Mo", "Mo", "Mo", "Mo", "Mo", "Mo", "Mo", "Mo", "Mo", "Mo", "Mo", "Mo", "Mo", "Mo", "Mo", "Mo", "Mo", "Mo"], "cell": [[9.4533, 0.0, 0.0], [0.0, 7.046074, 0.0], [0.0, -3.053299, 20.233088]], "positions": [[2.958858, 3.602467, 15.816563], [1.397423, 1.445293, 16.312268], [2.91867, -0.586637, 17.087824], [1.368873, 4.320274, 17.823282], [2.958662, 2.195333, 18.508713], [1.386697, 0.106668, 19.187812], [2.950888, -1.999149, 19.919317], [1.383003, 5.981919, 0.375246], [2.959611, 3.869495, 1.094364], [1.388836, 1.793466, 1.790047], [2.951973, -0.348056, 2.471353], [1.374472, 4.578314, 3.21012], [2.986003, 2.519654, 3.970632], [1.384874, 0.392848, 4.474454], [1.231382, -1.217707, 15.016243], [1.498914, 3.256124, 13.79285], [9.39564, 1.006456, 13.585429], [1.701668, -1.130763, 12.591534], [9.477273, 3.753763, 11.779023], [1.583913, 1.620933, 11.238327], [9.495068, -0.445097, 10.543376], [1.613068, 4.420293, 9.739236], [9.45839, 2.356404, 9.040215], [1.591491, 0.219821, 8.487422], [0.113827, 5.114335, 7.700443], [1.530852, 2.981268, 6.774379], [9.379264, 0.731663, 6.504216], [2.740147, 5.24036, 5.315533], [6.107472, 3.600867, 15.812903], [4.545616, 1.446208, 16.32744], [6.067632, -0.587085, 17.08311], [4.519962, 4.321915, 17.832904], [6.1043, 2.196354, 18.505571], [4.534181, 0.102584, 19.208385], [6.103851, -1.998362, 19.928028], [4.528522, 5.978613, 0.386142], [6.108895, 3.87464, 1.094417], [4.535322, 1.79078, 1.814205], [6.107698, -0.347118, 2.489069], [4.530094, 4.571371, 3.262241], [6.132369, 2.554758, 3.985486], [4.556987, 0.295987, 4.489942], [4.375422, -1.217302, 15.017544], [4.653268, 3.243411, 13.796871], [3.096993, 1.01182, 13.584519], [4.853471, -1.138816, 12.581854], [3.176201, 3.754956, 11.786989], [4.742253, 1.620693, 11.230864], [3.194197, -0.43479, 10.561906], [4.773089, 4.41677, 9.722643], [3.165041, 2.348917, 9.049486], [4.735729, 0.228926, 8.491673], [3.222917, 5.109089, 7.742979], [4.652435, 3.137476, 6.208774], [3.095711, 0.780999, 6.485536], [6.172875, 5.209219, 5.185275], [9.256748, 3.603318, 15.809469], [7.698443, 1.446252, 16.319388], [9.21849, -0.58724, 17.083308], [7.667975, 4.323615, 17.823329], [9.256676, 2.196316, 18.498624], [7.683796, 0.106829, 19.190194], [9.254634, -1.993061, 19.912483], [7.681664, 5.981982, 0.361537], [9.269585, 3.874156, 1.080323], [7.691595, 1.792016, 1.779795], [9.266484, -0.335775, 2.443099], [7.676004, 4.573223, 3.150216], [9.288175, 2.514429, 3.956967], [7.706003, 0.368151, 4.459305], [7.530752, -1.218285, 15.01422], [7.8006, 3.247742, 13.790478], [6.243408, 1.002885, 13.584302], [8.004476, -1.133182, 12.582705], [6.326127, 3.745742, 11.771722], [7.891502, 1.615478, 11.225545], [6.353234, -0.44216, 10.557175], [7.911117, 4.415959, 9.71564], [6.310049, 2.361268, 9.008613], [7.874236, 0.210917, 8.487411], [6.336892, 5.155001, 7.703771], [7.783119, 2.997573, 6.729401], [6.20394, 0.715172, 6.454083], [9.123259, 5.183518, 5.247554]]}}], "run_times": ["r²SCAN equation of state in the DFT code (1 atoms): 13 s on 16 vCPUs (Intel Xeon).", "vibrations with the learned potential PET-OMat (128 atoms): 84 s on 16 vCPUs (AMD EPYC).", "search for sites, and vibrations, with the learned potential PET-OMat, 4 runs (84 to 128 atoms): 104 to 299 s each on 16 vCPUs (AMD EPYC, Intel Xeon).", "r²SCAN relaxation, 10 runs (84 to 128 atoms): 46 to 1,129 s each on 16 vCPUs (AMD EPYC, Intel Xeon).", "search for the boundary's structure with the learned potential PET-OMat, 3 runs (84 to 108 atoms): 34 to 50 s each on 16 vCPUs (AMD EPYC).", "r²SCAN relaxation, 3 runs (96 to 97 atoms): 144 to 575 s each on 60 vCPUs (AMD EPYC)."]}